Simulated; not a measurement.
{"material": "Nb in Co at 650 K", "family": "solutes at the grain boundaries of liners, plugs and other chip metals", "design": {"metal": "Co", "solute": "Nb", "kelvin": 650}, "subject": "A solute's segregation to high-angle grain boundaries of a metal", "method": "The DFT code: r²SCAN with PAW at 420 eV and Gaussian smearing of 0.2 eV, extrapolated to none, with spin where the host is Co, and a starting spin on solutes that may keep one. One solute lies in a crystal of 96 to 128 atoms, or at one of three high-angle boundaries in a periodic bicrystal of 80 to 112. The learned potential PET-OMat (or PET-MAD, for Ti, and for O and F in Co, Mo and W) picks up to four sites at each, and DFT relaxes them. The boundaries' widths, the harmonic vibrations and the thermal expansion come from such a potential. White and Coghlan's isotherm combines the sites. Each energy is corrected, from DFT's stress, for the strain that the cell would release if the grain could swell or the boundary widen. The boundary's stiffness is the potential's.", "check_against_measurements": {"summary": "No usable free energy of one solute was found measured in any of these metals, so the checks are on others. On fourteen pairs in Cu, Ni, Al, Pt and Nb, the change between two solutes was 0.28 eV off, against 0.46 for predicting no change, and on ten in Fe it was 0.55 against 0.35, mostly since P and S were 1.1 and 0.7 eV too strong, with nearly every large change in the right direction. The measured values were about 0.6 of ours, so the error grows with the strength. Four pairs in hcp metals were checked, which is too few for a verdict. Ca and Y in Mg (−0.37 and −0.25 eV) were near the −0.32 and −0.27 that we derived from single boundaries' profiles (Mouhib 2024, whose own value from the peak is about −0.16, and Robson 2016). Co and Cr in Zr were too strong by 1.2 and 0.5 eV, against tracer diffusion's −0.07 and 0 (Corvalán Moya 2007), and the cause is unchecked. In an as-grown Ru film, which needn't be at equilibrium, one impurity that segregates in our calculation wasn't enriched at the boundaries (Wang and co-workers). Nothing checks the deepest site or the added volume, and the clean boundaries' energies, which the reports print, failed a check against hot metals, by threefold in W and Mo.", "properties": {"free energy of segregation to the boundaries": {"bar": "unchecked", "least_change_taken_as_resolved": "0.7 eV"}}, "failed": {"a clean boundary's energy": "an error in a change of 0.60 in the logarithm, against a bar of 0.30 and 0.50 for predicting no change"}}, "limits": "Three ordered boundaries stand for a polycrystal's. The sites fill independently, so solutes neither attract nor repel one another, beyond their own images 5 to 10 Å away. Whether the solute would dissolve or precipitate isn't tested. A site is set aside if the boundary rebuilds around it and stays so without the solute. In the small cell one grain can slide about 1 Å towards a solute. Such sites are kept, and their number is rough. A solute with no preference comes out near −0.05 eV, since the sites that are counted can make several monolayers. The boundaries in Ti, hcp Co and Au include twins or other boundaries of low energy, since some that are more general rebuild in the potential. r²SCAN in the DFT code gives hcp Co a fault of −75 mJ/m², against a measured 27 (Korner 1983), and magnetises Pd, which is held nonmagnetic here. The causes are unchecked. A solute with spin starts from one state in each cell, and no lower one is sought. In test cells of non-magnetic metals, of which only Cu's had a grain boundary, other starts lowered none by more than 0.13 eV, except Co in Au (0.7 eV). At the twist boundaries of Ti and hcp Co, the k-mesh lacks some of the cell's symmetry along its long axis, which the DFT code may warn of. The effect wasn't measured.", "values": [{"property": "volume that one dissolved atom adds", "value": 6.907, "unit": "Å³"}, {"property": "free energy of segregation to the boundaries", "value": -0.657, "unit": "eV"}, {"property": "segregation energy at the deepest site that was calculated", "value": -1.215, "unit": "eV"}], "free_energy_of_segregation_eV_by_kelvin": {"400": -0.682, "500": -0.672, "600": -0.662, "700": -0.652, "800": -0.643, "900": -0.634}, "report": "Co is fcc here, with a = 3.514 Å and a bulk modulus of 210 GPa, and is ferromagnetic, with 1.95 µB an atom.\nIn the grain, Nb (in place of one Co, 12 neighbours at 2.57 Å and the next at 3.49, -0.4 µB) changes the volume by +6.91 Å³, or +64% of one Co atom's. The learned potential PET-OMat relaxed that cell, and r²SCAN's forces on it were too small to ask for a further step.\nThe energy to move one Nb from the grain to each site, without vibrations, so that a negative one attracts it. The learned potential PET-OMat picked and first relaxed these sites, and r²SCAN in the DFT code relaxed them further wherever its forces asked for that. A site's number names a place in that clean boundary, and is the same for every solute in this metal. Its count can take in other sites that are nearly alike.\n  Σ5(210) tilt, clean 1.48 J/m² at 0 K:\n    -0.74 eV, counted as 14.5 sites/nm² (in place of one Co, 0.5 Å from site 2, 15 neighbours at 2.50–3.13 Å and the next at 3.40, -0.4 µB)\n    -0.68 eV, counted as 7.2 sites/nm² (in place of one Co, 0.0 Å from site 3, 12 neighbours at 2.64–2.68 Å and the next at 3.42, -0.6 µB)\n    -0.04 eV, counted as 7.2 sites/nm² (in place of one Co, 0.4 Å from site 1, with like sites only 2.18 Å apart, 12 neighbours at 2.26–2.98 Å and the next at 3.39, -0.4 µB)\n  Σ5(310) tilt, clean 1.42 J/m² at 0 K:\n    -1.22 eV, counted as 5.1 sites/nm² (in place of one Co, 0.0 Å from site 2, 14 neighbours at 2.56–2.80 Å and the next at 3.47, -0.5 µB)\n  Σ5(100) twist, clean 1.22 J/m² at 0 K:\n    -0.64 eV, counted as 6.5 sites/nm² (in place of one Co, with the grains slid, 12 neighbours at 2.62–2.70 Å and the next at 3.34, -0.4 µB)\nTo the three boundaries together, at 650 K and a quarter of a monolayer, the free energy of segregation is -0.66 eV. It would be -0.69 without the vibrations and thermal expansion, which are the learned potential's, on the structures that it relaxed.", "cells": [{"cell": "clean grain", "dft_version": "0.2.0", "k_mesh": [6, 6, 6], "energy_eV": -554207.6411889852, "stress_GPa": [[0.1289, 0.0, -0.0], [0.0, 0.1289, 0.0], [-0.0, 0.0, 0.1289]], "total_site_moment_bohr_magnetons": 210.28, "start_made_by": "the ideal lattice", "start_angstrom": {"symbols": ["Co", "Co", "Co", "Co", "Co", "Co", "Co", "Co", "Co", "Co", "Co", "Co", "Co", "Co", "Co", "Co", "Co", "Co", "Co", "Co", "Co", "Co", "Co", "Co", "Co", "Co", "Co", "Co", "Co", "Co", "Co", "Co", "Co", "Co", "Co", "Co", "Co", "Co", "Co", "Co", "Co", "Co", "Co", "Co", "Co", "Co", "Co", "Co", "Co", "Co", "Co", "Co", "Co", "Co", "Co", "Co", "Co", "Co", "Co", "Co", "Co", "Co", "Co", "Co", "Co", "Co", "Co", "Co", "Co", "Co", "Co", "Co", "Co", "Co", "Co", "Co", "Co", "Co", "Co", "Co", "Co", "Co", "Co", "Co", "Co", "Co", "Co", "Co", "Co", "Co", "Co", "Co", "Co", "Co", "Co", "Co", "Co", "Co", "Co", "Co", "Co", "Co", "Co", "Co", "Co", "Co", "Co", "Co"], "cell": [[10.5414, 0.0, 0.0], [0.0, 10.5414, 0.0], [0.0, 0.0, 10.5414]], "positions": [[0.0, 0.0, 0.0], [0.0, 1.7569, 1.7569], [1.7569, 0.0, 1.7569], [1.7569, 1.7569, 0.0], [0.0, 0.0, 3.5138], [0.0, 1.7569, 5.2707], [1.7569, 0.0, 5.2707], [1.7569, 1.7569, 3.5138], [0.0, 0.0, 7.0276], [0.0, 1.7569, 8.7845], [1.7569, 0.0, 8.7845], [1.7569, 1.7569, 7.0276], [0.0, 3.5138, 0.0], [0.0, 5.2707, 1.7569], [1.7569, 3.5138, 1.7569], [1.7569, 5.2707, 0.0], [0.0, 3.5138, 3.5138], [0.0, 5.2707, 5.2707], [1.7569, 3.5138, 5.2707], [1.7569, 5.2707, 3.5138], [0.0, 3.5138, 7.0276], [0.0, 5.2707, 8.7845], [1.7569, 3.5138, 8.7845], [1.7569, 5.2707, 7.0276], [0.0, 7.0276, 0.0], [0.0, 8.7845, 1.7569], [1.7569, 7.0276, 1.7569], [1.7569, 8.7845, 0.0], [0.0, 7.0276, 3.5138], [0.0, 8.7845, 5.2707], [1.7569, 7.0276, 5.2707], [1.7569, 8.7845, 3.5138], [0.0, 7.0276, 7.0276], [0.0, 8.7845, 8.7845], [1.7569, 7.0276, 8.7845], [1.7569, 8.7845, 7.0276], [3.5138, 0.0, 0.0], [3.5138, 1.7569, 1.7569], [5.2707, 0.0, 1.7569], [5.2707, 1.7569, 0.0], [3.5138, 0.0, 3.5138], [3.5138, 1.7569, 5.2707], [5.2707, 0.0, 5.2707], [5.2707, 1.7569, 3.5138], [3.5138, 0.0, 7.0276], [3.5138, 1.7569, 8.7845], [5.2707, 0.0, 8.7845], [5.2707, 1.7569, 7.0276], [3.5138, 3.5138, 0.0], [3.5138, 5.2707, 1.7569], [5.2707, 3.5138, 1.7569], [5.2707, 5.2707, 0.0], [3.5138, 3.5138, 3.5138], [3.5138, 5.2707, 5.2707], [5.2707, 3.5138, 5.2707], [5.2707, 5.2707, 3.5138], [3.5138, 3.5138, 7.0276], [3.5138, 5.2707, 8.7845], [5.2707, 3.5138, 8.7845], [5.2707, 5.2707, 7.0276], [3.5138, 7.0276, 0.0], [3.5138, 8.7845, 1.7569], [5.2707, 7.0276, 1.7569], [5.2707, 8.7845, 0.0], [3.5138, 7.0276, 3.5138], [3.5138, 8.7845, 5.2707], [5.2707, 7.0276, 5.2707], [5.2707, 8.7845, 3.5138], [3.5138, 7.0276, 7.0276], [3.5138, 8.7845, 8.7845], [5.2707, 7.0276, 8.7845], [5.2707, 8.7845, 7.0276], [7.0276, 0.0, 0.0], [7.0276, 1.7569, 1.7569], [8.7845, 0.0, 1.7569], [8.7845, 1.7569, 0.0], [7.0276, 0.0, 3.5138], [7.0276, 1.7569, 5.2707], [8.7845, 0.0, 5.2707], [8.7845, 1.7569, 3.5138], [7.0276, 0.0, 7.0276], [7.0276, 1.7569, 8.7845], [8.7845, 0.0, 8.7845], [8.7845, 1.7569, 7.0276], [7.0276, 3.5138, 0.0], [7.0276, 5.2707, 1.7569], [8.7845, 3.5138, 1.7569], [8.7845, 5.2707, 0.0], [7.0276, 3.5138, 3.5138], [7.0276, 5.2707, 5.2707], [8.7845, 3.5138, 5.2707], [8.7845, 5.2707, 3.5138], [7.0276, 3.5138, 7.0276], [7.0276, 5.2707, 8.7845], [8.7845, 3.5138, 8.7845], [8.7845, 5.2707, 7.0276], [7.0276, 7.0276, 0.0], [7.0276, 8.7845, 1.7569], [8.7845, 7.0276, 1.7569], [8.7845, 8.7845, 0.0], [7.0276, 7.0276, 3.5138], [7.0276, 8.7845, 5.2707], [8.7845, 7.0276, 5.2707], [8.7845, 8.7845, 3.5138], [7.0276, 7.0276, 7.0276], [7.0276, 8.7845, 8.7845], [8.7845, 7.0276, 8.7845], [8.7845, 8.7845, 7.0276]]}, "relaxed_by_dft_angstrom": {"symbols": ["Co", "Co", "Co", "Co", "Co", "Co", "Co", "Co", "Co", "Co", "Co", "Co", "Co", "Co", "Co", "Co", "Co", "Co", "Co", "Co", "Co", "Co", "Co", "Co", "Co", "Co", "Co", "Co", "Co", "Co", "Co", "Co", "Co", "Co", "Co", "Co", "Co", "Co", "Co", "Co", "Co", "Co", "Co", "Co", "Co", "Co", "Co", "Co", "Co", "Co", "Co", "Co", "Co", "Co", "Co", "Co", "Co", "Co", "Co", "Co", "Co", "Co", "Co", "Co", "Co", "Co", "Co", "Co", "Co", "Co", "Co", "Co", "Co", "Co", "Co", "Co", "Co", "Co", "Co", "Co", "Co", "Co", "Co", "Co", "Co", "Co", "Co", "Co", "Co", "Co", "Co", "Co", "Co", "Co", "Co", "Co", "Co", "Co", "Co", "Co", "Co", "Co", "Co", "Co", "Co", "Co", "Co", "Co"], "cell": [[10.5414, 0.0, 0.0], [0.0, 10.5414, 0.0], [0.0, 0.0, 10.5414]], "positions": [[0.0, 0.0, 0.0], [0.0, 1.7569, 1.7569], [1.7569, 0.0, 1.7569], [1.7569, 1.7569, 0.0], [0.0, 0.0, 3.5138], [0.0, 1.7569, 5.2707], [1.7569, 0.0, 5.2707], [1.7569, 1.7569, 3.5138], [0.0, 0.0, 7.0276], [0.0, 1.7569, 8.7845], [1.7569, 0.0, 8.7845], [1.7569, 1.7569, 7.0276], [0.0, 3.5138, 0.0], [0.0, 5.2707, 1.7569], [1.7569, 3.5138, 1.7569], [1.7569, 5.2707, 0.0], [0.0, 3.5138, 3.5138], [0.0, 5.2707, 5.2707], [1.7569, 3.5138, 5.2707], [1.7569, 5.2707, 3.5138], [0.0, 3.5138, 7.0276], [0.0, 5.2707, 8.7845], [1.7569, 3.5138, 8.7845], [1.7569, 5.2707, 7.0276], [0.0, 7.0276, 0.0], [0.0, 8.7845, 1.7569], [1.7569, 7.0276, 1.7569], [1.7569, 8.7845, 0.0], [0.0, 7.0276, 3.5138], [0.0, 8.7845, 5.2707], [1.7569, 7.0276, 5.2707], [1.7569, 8.7845, 3.5138], [0.0, 7.0276, 7.0276], [0.0, 8.7845, 8.7845], [1.7569, 7.0276, 8.7845], [1.7569, 8.7845, 7.0276], [3.5138, 0.0, 0.0], [3.5138, 1.7569, 1.7569], [5.2707, 0.0, 1.7569], [5.2707, 1.7569, 0.0], [3.5138, 0.0, 3.5138], [3.5138, 1.7569, 5.2707], [5.2707, 0.0, 5.2707], [5.2707, 1.7569, 3.5138], [3.5138, 0.0, 7.0276], [3.5138, 1.7569, 8.7845], [5.2707, 0.0, 8.7845], [5.2707, 1.7569, 7.0276], [3.5138, 3.5138, 0.0], [3.5138, 5.2707, 1.7569], [5.2707, 3.5138, 1.7569], [5.2707, 5.2707, 0.0], [3.5138, 3.5138, 3.5138], [3.5138, 5.2707, 5.2707], [5.2707, 3.5138, 5.2707], [5.2707, 5.2707, 3.5138], [3.5138, 3.5138, 7.0276], [3.5138, 5.2707, 8.7845], [5.2707, 3.5138, 8.7845], [5.2707, 5.2707, 7.0276], [3.5138, 7.0276, 0.0], [3.5138, 8.7845, 1.7569], [5.2707, 7.0276, 1.7569], [5.2707, 8.7845, 0.0], [3.5138, 7.0276, 3.5138], [3.5138, 8.7845, 5.2707], [5.2707, 7.0276, 5.2707], [5.2707, 8.7845, 3.5138], [3.5138, 7.0276, 7.0276], [3.5138, 8.7845, 8.7845], [5.2707, 7.0276, 8.7845], [5.2707, 8.7845, 7.0276], [7.0276, 0.0, 0.0], [7.0276, 1.7569, 1.7569], [8.7845, 0.0, 1.7569], [8.7845, 1.7569, 0.0], [7.0276, 0.0, 3.5138], [7.0276, 1.7569, 5.2707], [8.7845, 0.0, 5.2707], [8.7845, 1.7569, 3.5138], [7.0276, 0.0, 7.0276], [7.0276, 1.7569, 8.7845], [8.7845, 0.0, 8.7845], [8.7845, 1.7569, 7.0276], [7.0276, 3.5138, 0.0], [7.0276, 5.2707, 1.7569], [8.7845, 3.5138, 1.7569], [8.7845, 5.2707, 0.0], [7.0276, 3.5138, 3.5138], [7.0276, 5.2707, 5.2707], [8.7845, 3.5138, 5.2707], [8.7845, 5.2707, 3.5138], [7.0276, 3.5138, 7.0276], [7.0276, 5.2707, 8.7845], [8.7845, 3.5138, 8.7845], [8.7845, 5.2707, 7.0276], [7.0276, 7.0276, 0.0], [7.0276, 8.7845, 1.7569], [8.7845, 7.0276, 1.7569], [8.7845, 8.7845, 0.0], [7.0276, 7.0276, 3.5138], [7.0276, 8.7845, 5.2707], [8.7845, 7.0276, 5.2707], [8.7845, 8.7845, 3.5138], [7.0276, 7.0276, 7.0276], [7.0276, 8.7845, 8.7845], [8.7845, 7.0276, 8.7845], [8.7845, 8.7845, 7.0276]]}}, {"cell": "grain with one Nb", "site": "in place of one Co, 12 neighbours at 2.57 Å and the next at 3.49, -0.4 µB", "energy_from_the_grain_eV": 0.0, "dft_version": "0.2.0", "k_mesh": [6, 6, 6], "energy_eV": -553639.0423390642, "stress_GPa": [[-1.1088, -0.0, -0.0], [-0.0, -1.1088, -0.0], [-0.0, -0.0, -1.1088]], "total_site_moment_bohr_magnetons": 206.59, "start_made_by": "relaxation in the learned potential PET-OMat", "start_angstrom": {"symbols": ["Nb", "Co", "Co", "Co", "Co", "Co", "Co", "Co", "Co", "Co", "Co", "Co", "Co", "Co", "Co", "Co", "Co", "Co", "Co", "Co", "Co", "Co", "Co", "Co", "Co", "Co", "Co", "Co", "Co", "Co", "Co", "Co", "Co", "Co", "Co", "Co", "Co", "Co", "Co", "Co", "Co", "Co", "Co", "Co", "Co", "Co", "Co", "Co", "Co", "Co", "Co", "Co", "Co", "Co", "Co", "Co", "Co", "Co", "Co", "Co", "Co", "Co", "Co", "Co", "Co", "Co", "Co", "Co", "Co", "Co", "Co", "Co", "Co", "Co", "Co", "Co", "Co", "Co", "Co", "Co", "Co", "Co", "Co", "Co", "Co", "Co", "Co", "Co", "Co", "Co", "Co", "Co", "Co", "Co", "Co", "Co", "Co", "Co", "Co", "Co", "Co", "Co", "Co", "Co", "Co", "Co", "Co", "Co"], "cell": [[10.5414, 0.0, 0.0], [0.0, 10.5414, 0.0], [0.0, 0.0, 10.5414]], "positions": [[0.001141, 0.002503, 0.005775], [0.001141, 1.818949, 1.822221], [1.817587, 0.002503, 1.822221], [1.817587, 1.818949, 0.005775], [0.001141, 0.002503, 3.497814], [0.001141, 1.757319, 5.276475], [1.755958, 0.002503, 5.276475], [1.766231, 1.767592, 3.528172], [0.001141, 0.002503, 7.055136], [0.001141, 1.818949, 8.730729], [1.817587, 0.002503, 8.730729], [1.766231, 1.767592, 7.024778], [0.001141, 3.494542, 0.005775], [0.001141, 5.273203, 1.760591], [1.766231, 3.5249, 1.770864], [1.755958, 5.273203, 0.005775], [0.001141, 3.532694, 3.535966], [0.001141, 5.273203, 5.276475], [1.762948, 3.522337, 5.276475], [1.762948, 5.273203, 3.525609], [0.001141, 3.532694, 7.016985], [0.001141, 5.273203, 8.792359], [1.766231, 3.5249, 8.782086], [1.762948, 5.273203, 7.027341], [0.001141, 7.051864, 0.005775], [0.001141, 8.727457, 1.822221], [1.766231, 7.021506, 1.770864], [1.817587, 8.727457, 0.005775], [0.001141, 7.013713, 3.535966], [0.001141, 8.789087, 5.276475], [1.762948, 7.024069, 5.276475], [1.766231, 8.778814, 3.528172], [0.001141, 7.013713, 7.016985], [0.001141, 8.727457, 8.730729], [1.766231, 7.021506, 8.782086], [1.766231, 8.778814, 7.024778], [3.49318, 0.002503, 0.005775], [3.523538, 1.767592, 1.770864], [5.271841, 0.002503, 1.760591], [5.271841, 1.757319, 0.005775], [3.531332, 0.002503, 3.535966], [3.520976, 1.76431, 5.276475], [5.271841, 0.002503, 5.276475], [5.271841, 1.76431, 3.525609], [3.531332, 0.002503, 7.016985], [3.523538, 1.767592, 8.782086], [5.271841, 0.002503, 8.792359], [5.271841, 1.76431, 7.027341], [3.531332, 3.532694, 0.005775], [3.520976, 5.273203, 1.767582], [5.271841, 3.522337, 1.767582], [5.271841, 5.273203, 0.005775], [3.519314, 3.520676, 3.523948], [3.517895, 5.273203, 5.276475], [5.271841, 3.519257, 5.276475], [5.271841, 5.273203, 3.522529], [3.519314, 3.520676, 7.029002], [3.520976, 5.273203, 8.785368], [5.271841, 3.522337, 8.785368], [5.271841, 5.273203, 7.030421], [3.531332, 7.013713, 0.005775], [3.523538, 8.778814, 1.770864], [5.271841, 7.024069, 1.767582], [5.271841, 8.789087, 0.005775], [3.519314, 7.02573, 3.523948], [3.520976, 8.782096, 5.276475], [5.271841, 7.027149, 5.276475], [5.271841, 8.782096, 3.525609], [3.519314, 7.02573, 7.029002], [3.523538, 8.778814, 8.782086], [5.271841, 7.024069, 8.785368], [5.271841, 8.782096, 7.027341], [7.050502, 0.002503, 0.005775], [7.020145, 1.767592, 1.770864], [8.726096, 0.002503, 1.822221], [8.726096, 1.818949, 0.005775], [7.012351, 0.002503, 3.535966], [7.022707, 1.76431, 5.276475], [8.787725, 0.002503, 5.276475], [8.777452, 1.767592, 3.528172], [7.012351, 0.002503, 7.016985], [7.020145, 1.767592, 8.782086], [8.726096, 0.002503, 8.730729], [8.777452, 1.767592, 7.024778], [7.012351, 3.532694, 0.005775], [7.022707, 5.273203, 1.767582], [8.777452, 3.5249, 1.770864], [8.787725, 5.273203, 0.005775], [7.024368, 3.520676, 3.523948], [7.025787, 5.273203, 5.276475], [8.780735, 3.522337, 5.276475], [8.780735, 5.273203, 3.525609], [7.024368, 3.520676, 7.029002], [7.022707, 5.273203, 8.785368], [8.777452, 3.5249, 8.782086], [8.780735, 5.273203, 7.027341], [7.012351, 7.013713, 0.005775], [7.020145, 8.778814, 1.770864], [8.777452, 7.021506, 1.770864], [8.726096, 8.727457, 0.005775], [7.024368, 7.02573, 3.523948], [7.022707, 8.782096, 5.276475], [8.780735, 7.024069, 5.276475], [8.777452, 8.778814, 3.528172], [7.024368, 7.02573, 7.029002], [7.020145, 8.778814, 8.782086], [8.777452, 7.021506, 8.782086], [8.777452, 8.778814, 7.024778]]}, "relaxed_by_dft_angstrom": {"symbols": ["Nb", "Co", "Co", "Co", "Co", "Co", "Co", "Co", "Co", "Co", "Co", "Co", "Co", "Co", "Co", "Co", "Co", "Co", "Co", "Co", "Co", "Co", "Co", "Co", "Co", "Co", "Co", "Co", "Co", "Co", "Co", "Co", "Co", "Co", "Co", "Co", "Co", "Co", "Co", "Co", "Co", "Co", "Co", "Co", "Co", "Co", "Co", "Co", "Co", "Co", "Co", "Co", "Co", "Co", "Co", "Co", "Co", "Co", "Co", "Co", "Co", "Co", "Co", "Co", "Co", "Co", "Co", "Co", "Co", "Co", "Co", "Co", "Co", "Co", "Co", "Co", "Co", "Co", "Co", "Co", "Co", "Co", "Co", "Co", "Co", "Co", "Co", "Co", "Co", "Co", "Co", "Co", "Co", "Co", "Co", "Co", "Co", "Co", "Co", "Co", "Co", "Co", "Co", "Co", "Co", "Co", "Co", "Co"], "cell": [[10.5414, 0.0, 0.0], [0.0, 10.5414, 0.0], [0.0, 0.0, 10.5414]], "positions": [[0.001141, 0.002503, 0.005775], [0.001141, 1.818949, 1.822221], [1.817587, 0.002503, 1.822221], [1.817587, 1.818949, 0.005775], [0.001141, 0.002503, 3.497814], [0.001141, 1.757319, 5.276475], [1.755957, 0.002503, 5.276475], [1.76623, 1.767592, 3.528172], [0.001141, 0.002503, 7.055136], [0.001141, 1.818949, 8.730729], [1.817587, 0.002503, 8.730729], [1.76623, 1.767592, 7.024778], [0.001141, 3.494542, 0.005775], [0.001141, 5.273203, 1.760591], [1.76623, 3.5249, 1.770864], [1.755957, 5.273203, 0.005775], [0.001141, 3.532694, 3.535966], [0.001141, 5.273203, 5.276475], [1.762948, 3.522337, 5.276475], [1.762948, 5.273203, 3.525609], [0.001141, 3.532694, 7.016985], [0.001141, 5.273203, 8.792359], [1.76623, 3.5249, 8.782086], [1.762948, 5.273203, 7.027341], [0.001141, 7.051864, 0.005775], [0.001141, 8.727457, 1.822221], [1.76623, 7.021506, 1.770864], [1.817587, 8.727457, 0.005775], [0.001141, 7.013713, 3.535966], [0.001141, 8.789087, 5.276475], [1.762948, 7.024069, 5.276475], [1.76623, 8.778814, 3.528172], [0.001141, 7.013713, 7.016985], [0.001141, 8.727457, 8.730729], [1.76623, 7.021506, 8.782086], [1.76623, 8.778814, 7.024778], [3.49318, 0.002503, 0.005775], [3.523538, 1.767592, 1.770864], [5.271841, 0.002503, 1.760591], [5.271841, 1.757319, 0.005775], [3.531332, 0.002503, 3.535966], [3.520975, 1.76431, 5.276475], [5.271841, 0.002503, 5.276475], [5.271841, 1.76431, 3.525609], [3.531332, 0.002503, 7.016985], [3.523538, 1.767592, 8.782086], [5.271841, 0.002503, 8.792359], [5.271841, 1.76431, 7.027341], [3.531332, 3.532694, 0.005775], [3.520975, 5.273203, 1.767582], [5.271841, 3.522337, 1.767582], [5.271841, 5.273203, 0.005775], [3.519314, 3.520676, 3.523948], [3.517895, 5.273203, 5.276475], [5.271841, 3.519257, 5.276475], [5.271841, 5.273203, 3.522529], [3.519314, 3.520676, 7.029002], [3.520975, 5.273203, 8.785368], [5.271841, 3.522337, 8.785368], [5.271841, 5.273203, 7.030421], [3.531332, 7.013713, 0.005775], [3.523538, 8.778814, 1.770864], [5.271841, 7.024069, 1.767582], [5.271841, 8.789087, 0.005775], [3.519314, 7.02573, 3.523948], [3.520975, 8.782096, 5.276475], [5.271841, 7.027149, 5.276475], [5.271841, 8.782096, 3.525609], [3.519314, 7.02573, 7.029002], [3.523538, 8.778814, 8.782086], [5.271841, 7.024069, 8.785368], [5.271841, 8.782096, 7.027341], [7.050502, 0.002503, 0.005775], [7.020144, 1.767592, 1.770864], [8.726095, 0.002503, 1.822221], [8.726095, 1.818949, 0.005775], [7.012351, 0.002503, 3.535966], [7.022707, 1.76431, 5.276475], [8.787725, 0.002503, 5.276475], [8.777452, 1.767592, 3.528172], [7.012351, 0.002503, 7.016985], [7.020144, 1.767592, 8.782086], [8.726095, 0.002503, 8.730729], [8.777452, 1.767592, 7.024778], [7.012351, 3.532694, 0.005775], [7.022707, 5.273203, 1.767582], [8.777452, 3.5249, 1.770864], [8.787725, 5.273203, 0.005775], [7.024368, 3.520676, 3.523948], [7.025787, 5.273203, 5.276475], [8.780734, 3.522337, 5.276475], [8.780734, 5.273203, 3.525609], [7.024368, 3.520676, 7.029002], [7.022707, 5.273203, 8.785368], [8.777452, 3.5249, 8.782086], [8.780734, 5.273203, 7.027341], [7.012351, 7.013713, 0.005775], [7.020144, 8.778814, 1.770864], [8.777452, 7.021506, 1.770864], [8.726095, 8.727457, 0.005775], [7.024368, 7.02573, 3.523948], [7.022707, 8.782096, 5.276475], [8.780734, 7.024069, 5.276475], [8.777452, 8.778814, 3.528172], [7.024368, 7.02573, 7.029002], [7.020144, 8.778814, 8.782086], [8.777452, 7.021506, 8.782086], [8.777452, 8.778814, 7.024778]]}}, {"cell": "clean Σ5(210) tilt boundary", "dft_version": "0.2.0", "k_mesh": [5, 4, 2], "energy_eV": -451566.4246210194, "stress_GPa": [[1.6314, -0.0106, 0.0351], [-0.0106, 3.216, 0.0229], [0.0351, 0.0229, 0.1059]], "total_site_moment_bohr_magnetons": 171.86, "start_made_by": "relaxation in the learned potential PET-OMat", "start_angstrom": {"symbols": ["Co", "Co", "Co", "Co", "Co", "Co", "Co", "Co", "Co", "Co", "Co", "Co", "Co", "Co", "Co", "Co", "Co", "Co", "Co", "Co", "Co", "Co", "Co", "Co", "Co", "Co", "Co", "Co", "Co", "Co", "Co", "Co", "Co", "Co", "Co", "Co", "Co", "Co", "Co", "Co", "Co", "Co", "Co", "Co", "Co", "Co", "Co", "Co", "Co", "Co", "Co", "Co", "Co", "Co", "Co", "Co", "Co", "Co", "Co", "Co", "Co", "Co", "Co", "Co", "Co", "Co", "Co", "Co", "Co", "Co", "Co", "Co", "Co", "Co", "Co", "Co", "Co", "Co", "Co", "Co", "Co", "Co", "Co", "Co", "Co", "Co", "Co", "Co"], "cell": [[7.0276, 0.0, 0.0], [0.0, 7.857096, -0.0], [-1.7569, -0.78571, 17.805987]], "positions": [[1.753147, 3.133728, 14.070207], [3.510207, 4.693011, 14.590036], [1.753363, 6.259583, 15.442981], [1.753302, 3.944539, 16.295298], [3.510115, 5.486709, 17.005949], [5.267083, -0.78548, 17.817278], [1.753352, 1.585137, 0.82262], [3.510165, 3.127307, 1.533271], [3.510104, 0.812263, 2.385587], [1.75326, 2.378835, 3.238532], [3.510319, 3.938118, 3.758361], [1.752694, 5.520577, 12.975297], [1.753119, 3.137698, 11.877654], [3.509909, 4.696283, 11.354159], [3.509965, 2.325697, 10.513047], [1.753144, 3.947771, 9.649158], [1.753283, 1.571649, 8.914284], [3.510322, 3.124075, 8.17941], [1.753502, 4.74615, 7.315522], [1.753558, 2.375563, 6.474409], [3.510348, 3.934149, 5.950914], [3.510773, 1.551269, 4.853271], [3.510047, 7.062276, 14.070207], [5.267107, 0.764463, 14.590036], [3.510263, 2.331036, 15.442981], [3.510202, 0.015991, 16.295298], [5.267015, 1.558161, 17.005949], [-0.003617, 3.143068, 17.817278], [3.510252, 5.513685, 0.82262], [5.267065, 7.055855, 1.533271], [5.267004, 4.740811, 2.385587], [3.51016, 6.307383, 3.238532], [5.267219, 0.00957, 3.758361], [3.509594, 1.59203, 12.975297], [3.510019, 7.066245, 11.877654], [5.266809, 0.767735, 11.354159], [5.266865, 6.254244, 10.513047], [3.510044, 0.019223, 9.649158], [3.510183, 5.500197, 8.914284], [5.267222, 7.052623, 8.17941], [3.510402, 0.817602, 7.315522], [3.510458, 6.304111, 6.474409], [5.267248, 0.005601, 5.950914], [5.267673, 5.479817, 4.853271], [5.266947, 3.133728, 14.070207], [-0.003593, 4.693011, 14.590036], [5.267163, 6.259583, 15.442981], [5.267102, 3.944539, 16.295298], [-0.003685, 5.486709, 17.005949], [1.753283, -0.78548, 17.817278], [5.267152, 1.585137, 0.82262], [-0.003635, 3.127307, 1.533271], [-0.003696, 0.812263, 2.385587], [5.26706, 2.378835, 3.238532], [-0.003481, 3.938118, 3.758361], [5.266494, 5.520577, 12.975297], [5.266919, 3.137698, 11.877654], [-0.003891, 4.696283, 11.354159], [-0.003835, 2.325697, 10.513047], [5.266944, 3.947771, 9.649158], [5.267083, 1.571649, 8.914284], [-0.003478, 3.124075, 8.17941], [5.267302, 4.74615, 7.315522], [5.267358, 2.375563, 6.474409], [-0.003452, 3.934149, 5.950914], [-0.003027, 1.551269, 4.853271], [-0.003753, 7.062276, 14.070207], [1.753307, 0.764463, 14.590036], [-0.003537, 2.331036, 15.442981], [-0.003598, 0.015991, 16.295298], [1.753215, 1.558161, 17.005949], [3.510183, 3.143068, 17.817278], [-0.003548, 5.513685, 0.82262], [1.753265, 7.055855, 1.533271], [1.753204, 4.740811, 2.385587], [-0.00364, 6.307383, 3.238532], [1.753419, 0.00957, 3.758361], [-0.004206, 1.59203, 12.975297], [-0.003781, 7.066245, 11.877654], [1.753009, 0.767735, 11.354159], [1.753065, 6.254244, 10.513047], [-0.003756, 0.019223, 9.649158], [-0.003617, 5.500197, 8.914284], [1.753422, 7.052623, 8.17941], [-0.003398, 0.817602, 7.315522], [-0.003342, 6.304111, 6.474409], [1.753448, 0.005601, 5.950914], [1.753873, 5.479817, 4.853271]]}, "relaxed_by_dft_angstrom": {"symbols": ["Co", "Co", "Co", "Co", "Co", "Co", "Co", "Co", "Co", "Co", "Co", "Co", "Co", "Co", "Co", "Co", "Co", "Co", "Co", "Co", "Co", "Co", "Co", "Co", "Co", "Co", "Co", "Co", "Co", "Co", "Co", "Co", "Co", "Co", "Co", "Co", "Co", "Co", "Co", "Co", "Co", "Co", "Co", "Co", "Co", "Co", "Co", "Co", "Co", "Co", "Co", "Co", "Co", "Co", "Co", "Co", "Co", "Co", "Co", "Co", "Co", "Co", "Co", "Co", "Co", "Co", "Co", "Co", "Co", "Co", "Co", "Co", "Co", "Co", "Co", "Co", "Co", "Co", "Co", "Co", "Co", "Co", "Co", "Co", "Co", "Co", "Co", "Co"], "cell": [[7.0276, 0.0, 0.0], [0.0, 7.857096, 0.0], [-1.7569, -0.78571, 17.805987]], "positions": [[1.753403, 3.126752, 14.063715], [3.510309, 4.68473, 14.605615], [1.753304, 6.254845, 15.459917], [1.75337, 3.94184, 16.287407], [3.510266, 5.491234, 17.007361], [5.267083, -0.78548, 17.817278], [1.753201, 1.580612, 0.821207], [3.510097, 3.130007, 1.541161], [3.510163, 0.817001, 2.368651], [1.753158, 2.387116, 3.222953], [3.510063, 3.945094, 3.764853], [1.753025, 5.52484, 12.976732], [1.752983, 3.131037, 11.879602], [3.509924, 4.687573, 11.351225], [3.509956, 2.321942, 10.498071], [1.753191, 3.946679, 9.653115], [1.753283, 1.571649, 8.914284], [3.510276, 3.125167, 8.175454], [1.753511, 4.749904, 7.330497], [1.753543, 2.384273, 6.477343], [3.510484, 3.940809, 5.948966], [3.510442, 1.547006, 4.851836], [3.510303, 7.0553, 14.063715], [5.267209, 0.756182, 14.605615], [3.510204, 2.326297, 15.459917], [3.51027, 0.013292, 16.287407], [5.267166, 1.562686, 17.007361], [-0.003617, 3.143068, 17.817278], [3.510101, 5.50916, 0.821207], [5.266997, 7.058555, 1.541161], [5.267063, 4.745549, 2.368651], [3.510058, 6.315664, 3.222953], [5.266963, 0.016546, 3.764853], [3.509925, 1.596292, 12.976732], [3.509883, 7.059585, 11.879602], [5.266824, 0.759025, 11.351225], [5.266856, 6.25049, 10.498071], [3.510091, 0.018131, 9.653115], [3.510183, 5.500197, 8.914284], [5.267176, 7.053715, 8.175454], [3.510411, 0.821356, 7.330497], [3.510443, 6.312821, 6.477343], [5.267384, 0.012261, 5.948966], [5.267342, 5.475554, 4.851836], [5.267203, 3.126752, 14.063715], [-0.003491, 4.68473, 14.605615], [5.267104, 6.254845, 15.459917], [5.26717, 3.94184, 16.287407], [-0.003534, 5.491234, 17.007361], [1.753283, -0.78548, 17.817278], [5.267001, 1.580612, 0.821207], [-0.003703, 3.130007, 1.541161], [-0.003637, 0.817001, 2.368651], [5.266958, 2.387116, 3.222953], [-0.003737, 3.945094, 3.764853], [5.266825, 5.52484, 12.976732], [5.266783, 3.131037, 11.879602], [-0.003876, 4.687573, 11.351225], [-0.003844, 2.321942, 10.498071], [5.266991, 3.946679, 9.653115], [5.267083, 1.571649, 8.914284], [-0.003524, 3.125167, 8.175454], [5.267311, 4.749904, 7.330497], [5.267343, 2.384273, 6.477343], [-0.003316, 3.940809, 5.948966], [-0.003358, 1.547006, 4.851836], [-0.003497, 7.0553, 14.063715], [1.753409, 0.756182, 14.605615], [-0.003596, 2.326297, 15.459917], [-0.00353, 0.013292, 16.287407], [1.753366, 1.562686, 17.007361], [3.510183, 3.143068, 17.817278], [-0.003699, 5.50916, 0.821207], [1.753197, 7.058555, 1.541161], [1.753263, 4.745549, 2.368651], [-0.003742, 6.315664, 3.222953], [1.753163, 0.016546, 3.764853], [-0.003875, 1.596292, 12.976732], [-0.003917, 7.059585, 11.879602], [1.753024, 0.759025, 11.351225], [1.753056, 6.25049, 10.498071], [-0.003709, 0.018131, 9.653115], [-0.003617, 5.500197, 8.914284], [1.753376, 7.053715, 8.175454], [-0.003389, 0.821356, 7.330497], [-0.003357, 6.312821, 6.477343], [1.753584, 0.012261, 5.948966], [1.753542, 5.475554, 4.851836]]}}, {"cell": "Σ5(210) tilt boundary with one Nb", "site": "in place of one Co, 0.5 Å from site 2, 15 neighbours at 2.50–3.13 Å and the next at 3.40, -0.4 µB", "energy_from_the_grain_eV": -0.744, "dft_version": "0.2.0", "k_mesh": [5, 4, 2], "energy_eV": -450998.58439526655, "stress_GPa": [[0.3608, -0.0063, 0.0127], [-0.0063, 1.9213, 0.3913], [0.0127, 0.3913, -0.8849]], "total_site_moment_bohr_magnetons": 167.96, "start_made_by": "relaxation in the learned potential PET-OMat", "start_angstrom": {"symbols": ["Co", "Co", "Co", "Co", "Co", "Co", "Co", "Co", "Co", "Co", "Co", "Co", "Co", "Co", "Co", "Co", "Co", "Co", "Co", "Co", "Co", "Co", "Co", "Nb", "Co", "Co", "Co", "Co", "Co", "Co", "Co", "Co", "Co", "Co", "Co", "Co", "Co", "Co", "Co", "Co", "Co", "Co", "Co", "Co", "Co", "Co", "Co", "Co", "Co", "Co", "Co", "Co", "Co", "Co", "Co", "Co", "Co", "Co", "Co", "Co", "Co", "Co", "Co", "Co", "Co", "Co", "Co", "Co", "Co", "Co", "Co", "Co", "Co", "Co", "Co", "Co", "Co", "Co", "Co", "Co", "Co", "Co", "Co", "Co", "Co", "Co", "Co", "Co"], "cell": [[7.0276, 0.0, 0.0], [0.0, 7.857096, 0.0], [-1.7569, -0.78571, 17.805987]], "positions": [[1.753738, 3.137447, 14.074807], [3.502103, 4.639592, 14.66121], [1.752437, 6.169967, 15.616389], [1.753212, 3.866806, 16.330253], [3.532461, 5.441259, 17.050695], [5.26717, -0.825627, 17.829828], [1.75124, 1.538833, 0.839069], [3.509615, 3.092602, 1.563497], [3.508651, 0.789415, 2.395609], [1.750273, 2.361621, 3.232299], [3.510982, 3.920356, 3.778637], [1.753225, 5.449348, 12.967304], [1.753016, 3.224414, 11.841915], [3.548214, 4.74832, 11.352501], [3.511887, 2.386524, 10.46935], [1.753292, 4.005407, 9.634152], [1.753044, 1.630806, 8.882294], [3.512437, 3.180045, 8.164366], [1.752154, 4.802941, 7.327072], [1.752224, 2.43603, 6.447758], [3.51428, 3.990423, 5.955543], [3.512383, 1.556012, 4.856972], [3.336607, 6.926624, 14.088633], [5.266642, 0.623845, 14.201252], [3.514241, 2.301347, 15.48052], [3.513107, -0.037835, 16.299855], [5.267145, 1.512138, 17.016797], [-0.004692, 3.091188, 17.844891], [3.50976, 5.470443, 0.844477], [5.271153, 7.024231, 1.565625], [5.265292, 4.714444, 2.388465], [3.509402, 6.291368, 3.231295], [5.267059, -0.00581, 3.780803], [3.326444, 1.658402, 12.907842], [3.519177, 7.145782, 11.913477], [5.266786, 0.831003, 11.328258], [5.266815, 6.317629, 10.503881], [3.520508, 0.063981, 9.647382], [3.512839, 5.552089, 8.918217], [5.267882, 7.099743, 8.17223], [3.511217, 0.872418, 7.331744], [3.510865, 6.358556, 6.477135], [5.266406, 0.056587, 5.958234], [5.264373, 5.486616, 4.861492], [5.267218, 3.191928, 14.080902], [0.004613, 4.639314, 14.660522], [5.26757, 6.181125, 15.477807], [5.267069, 3.882297, 16.33191], [-0.025975, 5.441323, 17.051655], [1.752851, -0.820603, 17.85913], [5.2687, 1.538439, 0.838949], [-0.003527, 3.086232, 1.548266], [-0.002402, 0.783009, 2.385441], [5.26972, 2.361168, 3.228323], [-0.004222, 3.920908, 3.774116], [5.267123, 5.586547, 13.005834], [5.267159, 3.141083, 11.903023], [-0.043209, 4.748065, 11.351964], [-0.005648, 2.386966, 10.468953], [5.267228, 3.998453, 9.662747], [5.267201, 1.628402, 8.897286], [-0.005379, 3.180415, 8.162875], [5.26853, 4.799271, 7.33925], [5.267621, 2.431364, 6.46086], [-0.006908, 3.990815, 5.951187], [-0.004939, 1.552727, 4.855674], [0.169661, 6.927275, 14.088354], [1.752995, 0.753834, 14.702606], [-0.007661, 2.301492, 15.480086], [-0.006693, -0.037358, 16.300238], [1.753399, 1.511407, 17.041943], [3.511012, 3.091353, 17.845001], [-0.003729, 5.466601, 0.855491], [1.748871, 7.024736, 1.567768], [1.75509, 4.71364, 2.388286], [-0.003428, 6.291191, 3.242579], [1.753211, -0.005871, 3.786567], [0.178676, 1.660296, 12.907593], [-0.012176, 7.145932, 11.913303], [1.752819, 0.795842, 11.224511], [1.753014, 6.295378, 10.521827], [-0.01426, 0.064527, 9.647661], [-0.006028, 5.552343, 8.918355], [1.753004, 7.097648, 8.187031], [-0.004523, 0.87126, 7.331056], [-0.004799, 6.358884, 6.471213], [1.75482, 0.054375, 5.966232], [1.757108, 5.484082, 4.85981]]}, "relaxed_by_dft_angstrom": {"symbols": ["Co", "Co", "Co", "Co", "Co", "Co", "Co", "Co", "Co", "Co", "Co", "Co", "Co", "Co", "Co", "Co", "Co", "Co", "Co", "Co", "Co", "Co", "Co", "Nb", "Co", "Co", "Co", "Co", "Co", "Co", "Co", "Co", "Co", "Co", "Co", "Co", "Co", "Co", "Co", "Co", "Co", "Co", "Co", "Co", "Co", "Co", "Co", "Co", "Co", "Co", "Co", "Co", "Co", "Co", "Co", "Co", "Co", "Co", "Co", "Co", "Co", "Co", "Co", "Co", "Co", "Co", "Co", "Co", "Co", "Co", "Co", "Co", "Co", "Co", "Co", "Co", "Co", "Co", "Co", "Co", "Co", "Co", "Co", "Co", "Co", "Co", "Co", "Co"], "cell": [[7.0276, 0.0, 0.0], [0.0, 7.857096, 0.0], [-1.7569, -0.78571, 17.805987]], "positions": [[1.753371, 3.142389, 14.081705], [3.500638, 4.637763, 14.660144], [1.753201, 6.172512, 15.618839], [1.753295, 3.869601, 16.33647], [3.533013, 5.43639, 17.051498], [5.267032, -0.826971, 17.838831], [1.753677, 1.542464, 0.8399], [3.510534, 3.094366, 1.557212], [3.509968, 0.796153, 2.402591], [1.748233, 2.361411, 3.230154], [3.508625, 3.919161, 3.773576], [1.752973, 5.446739, 12.945691], [1.753308, 3.258232, 11.847523], [3.556902, 4.768404, 11.34463], [3.505898, 2.384913, 10.485663], [1.752849, 4.00516, 9.629831], [1.753203, 1.624317, 8.895287], [3.512305, 3.173784, 8.166135], [1.754115, 4.798804, 7.319848], [1.753822, 2.426966, 6.455277], [3.514865, 3.981596, 5.951227], [3.509776, 1.552688, 4.854327], [3.312402, 6.920012, 14.082375], [5.267086, 0.61388, 14.176579], [3.510874, 2.295436, 15.487286], [3.521003, -0.043481, 16.30189], [5.267198, 1.511999, 17.023835], [-0.004314, 3.093121, 17.846474], [3.510298, 5.47526, 0.841868], [5.269326, 7.025362, 1.566373], [5.266729, 4.716554, 2.395235], [3.509042, 6.295305, 3.251884], [5.268219, -0.005738, 3.779684], [3.324875, 1.686753, 12.897063], [3.543247, 7.162412, 11.91458], [5.266647, 0.840433, 11.306509], [5.26715, 6.316936, 10.486592], [3.516057, 0.05955, 9.643802], [3.50998, 5.546589, 8.913017], [5.266685, 7.096198, 8.168645], [3.510386, 0.866448, 7.332675], [3.512335, 6.353971, 6.46437], [5.268191, 0.055364, 5.956728], [5.268116, 5.480675, 4.855406], [5.267214, 3.167183, 14.097784], [0.006218, 4.637909, 14.660554], [5.267119, 6.172383, 15.466637], [5.267259, 3.886913, 16.333008], [-0.026479, 5.436409, 17.052013], [1.753219, -0.81163, 17.867139], [5.266673, 1.542392, 0.840393], [-0.004096, 3.091399, 1.552323], [-0.003511, 0.785044, 2.387084], [5.271853, 2.363039, 3.233875], [-0.002482, 3.919678, 3.777161], [5.267245, 5.582598, 13.00666], [5.2663, 3.151374, 11.91998], [-0.050526, 4.76784, 11.344679], [0.000101, 2.384873, 10.486729], [5.266855, 3.989257, 9.658689], [5.267024, 1.623172, 8.906638], [-0.006084, 3.173476, 8.167074], [5.266568, 4.795304, 7.336027], [5.266932, 2.426635, 6.460755], [-0.008102, 3.982253, 5.953976], [-0.00298, 1.551526, 4.856222], [0.194295, 6.920627, 14.08244], [1.753769, 0.757255, 14.687764], [-0.004105, 2.295213, 15.48655], [-0.014341, -0.043432, 16.302169], [1.753357, 1.505147, 17.038502], [3.510857, 3.093414, 17.846933], [-0.003998, 5.469079, 0.85559], [1.750769, 7.026607, 1.567811], [1.753248, 4.716368, 2.39219], [-0.003067, 6.292283, 3.245744], [1.75183, -0.004736, 3.784197], [0.181443, 1.687079, 12.897281], [-0.037249, 7.162486, 11.914749], [1.753027, 0.792337, 11.243035], [1.752873, 6.299092, 10.525431], [-0.00988, 0.059223, 9.644336], [-0.003589, 5.54664, 8.912914], [1.753538, 7.093775, 8.186229], [-0.003796, 0.866871, 7.333889], [-0.005201, 6.35414, 6.467442], [1.752299, 0.048674, 5.964031], [1.752304, 5.478394, 4.854351]]}}, {"cell": "Σ5(210) tilt boundary with one Nb", "site": "in place of one Co, 0.0 Å from site 3, 12 neighbours at 2.64–2.68 Å and the next at 3.42, -0.6 µB", "energy_from_the_grain_eV": -0.681, "dft_version": "0.2.0", "k_mesh": [5, 4, 2], "energy_eV": -450998.49977071607, "stress_GPa": [[0.5271, -0.0078, 0.0162], [-0.0078, 2.1927, -0.0162], [0.0162, -0.0162, -1.5582]], "total_site_moment_bohr_magnetons": 167.64, "start_made_by": "relaxation in the learned potential PET-OMat", "start_angstrom": {"symbols": ["Co", "Co", "Co", "Co", "Co", "Co", "Co", "Co", "Co", "Co", "Co", "Co", "Co", "Co", "Co", "Co", "Co", "Co", "Co", "Co", "Co", "Co", "Co", "Co", "Co", "Co", "Co", "Co", "Co", "Co", "Co", "Co", "Co", "Co", "Co", "Co", "Co", "Co", "Co", "Co", "Co", "Co", "Co", "Co", "Co", "Co", "Co", "Co", "Co", "Co", "Co", "Co", "Co", "Co", "Co", "Co", "Co", "Co", "Co", "Co", "Co", "Co", "Co", "Co", "Co", "Co", "Co", "Co", "Co", "Co", "Co", "Co", "Co", "Co", "Co", "Co", "Co", "Nb", "Co", "Co", "Co", "Co", "Co", "Co", "Co", "Co", "Co", "Co"], "cell": [[7.0276, 0.0, 0.0], [0.0, 7.857096, 0.0], [-1.7569, -0.78571, 17.805987]], "positions": [[1.836501, 3.147359, 14.084742], [3.510684, 4.71878, 14.697053], [1.747257, 6.241351, 15.473828], [1.746675, 3.937136, 16.322258], [3.510134, 5.485456, 17.045684], [5.274533, -0.792767, 17.836223], [1.752977, 1.577839, 0.842875], [3.510776, 3.131928, 1.571356], [3.509227, 0.820408, 2.380363], [1.753455, 2.393232, 3.240307], [3.509807, 3.956545, 3.775227], [1.798828, 5.511875, 12.981303], [1.837232, 3.153031, 11.869579], [3.509271, 4.725642, 11.26738], [3.509882, 2.317988, 10.43373], [1.746662, 3.947968, 9.631442], [1.749573, 1.58277, 8.871442], [3.510429, 3.135357, 8.15063], [1.751029, 4.760847, 7.322393], [1.754055, 2.399244, 6.443303], [3.510413, 3.962349, 5.947017], [3.509266, 1.550603, 4.848169], [3.510901, 7.065574, 14.075438], [5.234777, 0.747606, 14.724557], [3.509692, 2.318762, 15.537297], [3.509814, -0.010541, 16.335346], [5.271054, 1.562625, 17.056293], [-0.003733, 3.145424, 17.861644], [3.508987, 5.510718, 0.845965], [5.266628, 7.063151, 1.558073], [5.265939, 4.754817, 2.389128], [3.509676, 6.325002, 3.240634], [5.267082, 0.024931, 3.771486], [3.509298, 1.561232, 12.979911], [3.510394, 7.073222, 11.876074], [5.236355, 0.755689, 11.238286], [5.274396, 6.241619, 10.496061], [3.509914, 0.002366, 9.615139], [3.510456, 5.504536, 8.886941], [5.278195, 7.05455, 8.170274], [3.510406, 0.831205, 7.31202], [3.510258, 6.328031, 6.470846], [5.270406, 0.019767, 5.950041], [5.268717, 5.488246, 4.856299], [5.184012, 3.145948, 14.084852], [-0.004345, 4.627755, 14.546027], [5.273188, 6.241346, 15.474774], [5.273536, 3.936873, 16.321872], [-0.003617, 5.482929, 17.012236], [1.745215, -0.792867, 17.836033], [5.266756, 1.579068, 0.849763], [-0.004817, 3.131369, 1.56938], [-0.002807, 0.820854, 2.381186], [5.266233, 2.394899, 3.245923], [-0.003433, 3.955954, 3.770087], [5.220972, 5.512134, 12.981694], [5.182862, 3.153887, 11.869301], [-0.00402, 4.633347, 11.426209], [-0.003488, 2.360756, 10.427328], [5.27378, 3.947797, 9.631291], [5.270928, 1.582958, 8.871111], [-0.003758, 3.135373, 8.139754], [5.269847, 4.760578, 7.321781], [5.265841, 2.399245, 6.441171], [-0.00264, 3.960244, 5.940607], [-0.001931, 1.55177, 4.849857], [-0.003656, 7.013006, 14.076838], [1.785601, 0.747997, 14.723858], [-0.00331, 2.358527, 15.54479], [-0.003484, 0.016538, 16.290146], [1.749578, 1.562959, 17.05732], [3.509859, 3.144629, 17.854284], [-0.003011, 5.510431, 0.846083], [1.753008, 7.055456, 1.553081], [1.754046, 4.753257, 2.392741], [-0.003767, 6.325059, 3.239526], [1.753188, 0.022875, 3.770263], [-0.003902, 1.6356, 12.981546], [-0.003113, 7.019729, 11.876686], [1.783072, 0.75617, 11.238851], [1.745822, 6.24242, 10.495098], [-0.003783, 0.030858, 9.660901], [-0.003607, 5.498582, 8.924485], [1.742501, 7.054844, 8.169771], [-0.003274, 0.831376, 7.318519], [-0.003985, 6.32055, 6.479374], [1.751153, 0.019732, 5.949374], [1.752331, 5.489173, 4.858357]]}, "relaxed_by_dft_angstrom": {"symbols": ["Co", "Co", "Co", "Co", "Co", "Co", "Co", "Co", "Co", "Co", "Co", "Co", "Co", "Co", "Co", "Co", "Co", "Co", "Co", "Co", "Co", "Co", "Co", "Co", "Co", "Co", "Co", "Co", "Co", "Co", "Co", "Co", "Co", "Co", "Co", "Co", "Co", "Co", "Co", "Co", "Co", "Co", "Co", "Co", "Co", "Co", "Co", "Co", "Co", "Co", "Co", "Co", "Co", "Co", "Co", "Co", "Co", "Co", "Co", "Co", "Co", "Co", "Co", "Co", "Co", "Co", "Co", "Co", "Co", "Co", "Co", "Co", "Co", "Co", "Co", "Co", "Co", "Nb", "Co", "Co", "Co", "Co", "Co", "Co", "Co", "Co", "Co", "Co"], "cell": [[7.0276, 0.0, 0.0], [0.0, 7.857096, 0.0], [-1.7569, -0.78571, 17.805987]], "positions": [[1.842196, 3.146388, 14.086409], [3.510627, 4.721794, 14.69163], [1.748054, 6.24581, 15.480652], [1.746543, 3.933852, 16.320055], [3.510436, 5.478079, 17.039965], [5.272198, -0.794356, 17.844034], [1.752902, 1.579624, 0.84962], [3.510466, 3.134663, 1.57111], [3.509571, 0.823455, 2.388297], [1.754428, 2.396733, 3.248418], [3.509725, 3.956825, 3.773906], [1.795051, 5.519357, 12.982426], [1.839646, 3.153612, 11.870419], [3.509929, 4.729188, 11.275053], [3.509971, 2.323752, 10.427263], [1.745928, 3.942176, 9.633201], [1.749961, 1.580192, 8.863957], [3.510117, 3.133442, 8.145401], [1.751885, 4.759361, 7.318839], [1.75388, 2.401449, 6.441717], [3.510223, 3.961455, 5.944144], [3.509266, 1.550124, 4.848479], [3.510148, 7.067662, 14.080122], [5.229715, 0.747762, 14.735282], [3.51007, 2.324809, 15.543489], [3.510343, -0.012588, 16.347816], [5.271505, 1.561134, 17.061524], [-0.003324, 3.145715, 17.863782], [3.509204, 5.511439, 0.847305], [5.266677, 7.061525, 1.558716], [5.266682, 4.759099, 2.395941], [3.508451, 6.32631, 3.24748], [5.266956, 0.024346, 3.769884], [3.509486, 1.553298, 12.980792], [3.509914, 7.078447, 11.874875], [5.23179, 0.757929, 11.21921], [5.271977, 6.245287, 10.490254], [3.509859, -0.00074, 9.602622], [3.509872, 5.49458, 8.894416], [5.271541, 7.05019, 8.162114], [3.510363, 0.831061, 7.3061], [3.510466, 6.325207, 6.460505], [5.270268, 0.02212, 5.94764], [5.270866, 5.487082, 4.85629], [5.178418, 3.145756, 14.087061], [-0.003762, 4.637324, 14.568104], [5.272391, 6.245902, 15.480799], [5.27424, 3.933498, 16.320701], [-0.003517, 5.483973, 17.019237], [1.74815, -0.79444, 17.843976], [5.267293, 1.583008, 0.85342], [-0.003918, 3.133728, 1.570064], [-0.003106, 0.823652, 2.389835], [5.265785, 2.397059, 3.252813], [-0.003311, 3.954432, 3.770658], [5.225067, 5.520171, 12.982006], [5.179607, 3.153476, 11.871548], [-0.004369, 4.643641, 11.399954], [-0.004463, 2.35288, 10.434167], [5.273847, 3.941863, 9.633721], [5.270177, 1.580373, 8.862722], [-0.003739, 3.13454, 8.138036], [5.268423, 4.75901, 7.319061], [5.26676, 2.401111, 6.438827], [-0.003402, 3.960695, 5.941383], [-0.002461, 1.55315, 4.848293], [-0.003426, 7.020123, 14.082734], [1.790757, 0.747862, 14.736138], [-0.003074, 2.348976, 15.528241], [-0.003651, 0.010567, 16.305517], [1.748988, 1.56078, 17.062729], [3.510057, 3.145338, 17.859702], [-0.002601, 5.511429, 0.847466], [1.753446, 7.057073, 1.55644], [1.75365, 4.7566, 2.396389], [-0.002117, 6.326701, 3.244925], [1.753115, 0.024155, 3.770778], [-0.00332, 1.609631, 12.979929], [-0.004168, 7.028311, 11.869538], [1.788172, 0.75759, 11.220442], [1.747837, 6.245076, 10.491337], [-0.003637, 0.022209, 9.643049], [-0.003779, 5.498569, 8.91752], [1.748631, 7.049988, 8.16262], [-0.003577, 0.829596, 7.308847], [-0.00344, 6.321269, 6.470159], [1.750401, 0.02241, 5.948234], [1.749654, 5.487752, 4.857914]]}}, {"cell": "Σ5(210) tilt boundary with one Nb", "site": "in place of one Co, 0.4 Å from site 1, with like sites only 2.18 Å apart, 12 neighbours at 2.26–2.98 Å and the next at 3.39, -0.4 µB", "energy_from_the_grain_eV": -0.038, "dft_version": "0.2.0", "k_mesh": [5, 4, 2], "energy_eV": -450997.8795385981, "stress_GPa": [[0.1559, -0.0053, 0.0108], [-0.0053, 1.7195, -0.8366], [0.0108, -0.8366, -0.8537]], "total_site_moment_bohr_magnetons": 168.03, "start_made_by": "relaxation in the learned potential PET-OMat", "start_angstrom": {"symbols": ["Co", "Co", "Co", "Co", "Co", "Co", "Co", "Co", "Co", "Co", "Co", "Co", "Co", "Co", "Co", "Co", "Co", "Co", "Co", "Co", "Co", "Co", "Nb", "Co", "Co", "Co", "Co", "Co", "Co", "Co", "Co", "Co", "Co", "Co", "Co", "Co", "Co", "Co", "Co", "Co", "Co", "Co", "Co", "Co", "Co", "Co", "Co", "Co", "Co", "Co", "Co", "Co", "Co", "Co", "Co", "Co", "Co", "Co", "Co", "Co", "Co", "Co", "Co", "Co", "Co", "Co", "Co", "Co", "Co", "Co", "Co", "Co", "Co", "Co", "Co", "Co", "Co", "Co", "Co", "Co", "Co", "Co", "Co", "Co", "Co", "Co", "Co", "Co"], "cell": [[7.0276, 0.0, 0.0], [0.0, 7.857096, 0.0], [-1.7569, -0.78571, 17.805987]], "positions": [[1.673267, 3.278211, 14.058485], [3.510367, 4.754041, 14.540756], [1.757442, 6.37592, 15.470566], [1.776639, 4.058536, 16.307276], [3.509614, 5.607068, 16.994778], [5.263148, -0.685693, 17.826784], [1.752153, 1.678729, 0.843567], [3.510003, 3.224699, 1.567459], [3.509926, 0.908675, 2.373392], [1.75106, 2.466122, 3.262701], [3.50926, 4.023479, 3.765002], [1.623334, 5.494952, 12.928779], [1.639601, 2.984749, 11.85797], [3.50985, 4.371861, 11.558558], [3.509624, 2.195559, 10.483407], [1.753946, 3.8015, 9.650013], [1.77455, 1.437783, 8.918054], [3.510393, 3.010523, 8.177382], [1.773889, 4.636243, 7.32306], [1.753728, 2.281915, 6.502636], [3.510991, 3.830068, 5.935877], [3.510024, 1.529983, 4.85495], [3.511838, 7.357017, 13.789733], [5.347847, 0.948481, 14.702082], [3.510296, 2.44484, 15.47548], [3.51023, 0.127297, 16.312804], [5.258905, 1.675747, 17.054136], [-0.004623, 3.256155, 17.85334], [3.513848, 5.607289, 0.843963], [5.26793, 7.14636, 1.547444], [5.271909, 4.836472, 2.384208], [3.511343, 6.395876, 3.259154], [5.266231, 0.095049, 3.754816], [3.509863, 2.004388, 13.02558], [3.50987, 6.620863, 11.651008], [5.108485, 0.596604, 11.511931], [5.352356, 6.110536, 10.422547], [3.51069, -0.091604, 9.644236], [3.51021, 5.373889, 8.957255], [5.25803, 6.941603, 8.146251], [3.511282, 0.71307, 7.308398], [3.510637, 6.206085, 6.497973], [5.263504, -0.079993, 5.927324], [5.257324, 5.452231, 4.860297], [5.347283, 3.278974, 14.057334], [-0.003729, 4.827962, 14.728298], [5.262186, 6.375372, 15.471865], [5.24349, 4.059061, 16.306956], [-0.003098, 5.604893, 17.033119], [1.757068, -0.686127, 17.82805], [5.267813, 1.677172, 0.843107], [-0.003818, 3.226688, 1.576156], [-0.003416, 0.906407, 2.374795], [5.268758, 2.467269, 3.269177], [-0.003034, 4.021723, 3.788006], [5.39658, 5.494727, 12.928182], [5.37901, 2.98274, 11.857696], [-0.004645, 4.595351, 11.241946], [-0.003619, 2.074075, 10.481153], [5.266772, 3.80168, 9.650328], [5.245818, 1.438063, 8.918521], [-0.003592, 2.98879, 8.192879], [5.247083, 4.635886, 7.323193], [5.266858, 2.28172, 6.501676], [-0.002731, 3.845582, 5.967923], [-0.002518, 1.531805, 4.860283], [-0.004768, 7.156028, 14.053753], [1.672304, 0.947225, 14.700042], [-0.004072, 2.489753, 15.547045], [-0.003983, 0.11956, 16.309502], [1.761482, 1.674603, 17.050956], [3.510638, 3.246243, 17.844455], [-0.007981, 5.60884, 0.842527], [1.751768, 7.148724, 1.560345], [1.748147, 4.841407, 2.386347], [-0.005185, 6.39333, 3.274678], [1.754016, 0.096508, 3.758956], [-0.003299, 1.563312, 12.99893], [-0.00399, 7.059412, 11.846624], [1.910178, 0.597158, 11.511868], [1.667341, 6.109255, 10.423709], [-0.003372, -0.125616, 9.606407], [-0.003829, 5.361418, 8.823974], [1.762872, 6.9413, 8.148042], [-0.003918, 0.708586, 7.311794], [-0.003983, 6.221238, 6.455358], [1.758438, -0.080135, 5.930652], [1.76368, 5.454319, 4.860179]]}, "relaxed_by_dft_angstrom": {"symbols": ["Co", "Co", "Co", "Co", "Co", "Co", "Co", "Co", "Co", "Co", "Co", "Co", "Co", "Co", "Co", "Co", "Co", "Co", "Co", "Co", "Co", "Co", "Nb", "Co", "Co", "Co", "Co", "Co", "Co", "Co", "Co", "Co", "Co", "Co", "Co", "Co", "Co", "Co", "Co", "Co", "Co", "Co", "Co", "Co", "Co", "Co", "Co", "Co", "Co", "Co", "Co", "Co", "Co", "Co", "Co", "Co", "Co", "Co", "Co", "Co", "Co", "Co", "Co", "Co", "Co", "Co", "Co", "Co", "Co", "Co", "Co", "Co", "Co", "Co", "Co", "Co", "Co", "Co", "Co", "Co", "Co", "Co", "Co", "Co", "Co", "Co", "Co", "Co"], "cell": [[7.0276, 0.0, 0.0], [0.0, 7.857096, 0.0], [-1.7569, -0.78571, 17.805987]], "positions": [[1.670501, 3.290543, 14.04776], [3.510311, 4.771809, 14.554011], [1.757771, 6.373999, 15.46381], [1.77383, 4.053294, 16.307846], [3.510125, 5.599799, 17.001548], [5.263329, -0.689686, 17.832284], [1.752807, 1.676082, 0.845439], [3.509646, 3.218744, 1.566753], [3.510992, 0.899381, 2.375048], [1.752499, 2.45967, 3.271079], [3.511587, 4.013125, 3.770834], [1.605324, 5.498511, 12.919579], [1.648748, 2.991616, 11.852829], [3.51011, 4.383327, 11.516458], [3.509932, 2.18915, 10.490696], [1.75891, 3.806502, 9.645751], [1.767443, 1.437918, 8.920369], [3.510402, 3.011091, 8.17926], [1.769728, 4.641399, 7.322456], [1.752865, 2.286906, 6.510023], [3.509329, 3.837296, 5.943577], [3.510294, 1.528712, 4.869169], [3.509975, 7.357935, 13.774336], [5.347823, 0.957241, 14.695434], [3.510534, 2.435355, 15.471243], [3.510748, 0.126275, 16.313504], [5.264576, 1.668964, 17.046959], [-0.004046, 3.249386, 17.851837], [3.514274, 5.60304, 0.841198], [5.267712, 7.140156, 1.545596], [5.269924, 4.828485, 2.385537], [3.51061, 6.385109, 3.264164], [5.266504, 0.080588, 3.757922], [3.510169, 2.009185, 13.042725], [3.509643, 6.610311, 11.64238], [5.113589, 0.597991, 11.516915], [5.3429, 6.108412, 10.41817], [3.509811, -0.09171, 9.64657], [3.510404, 5.37452, 8.9513], [5.259164, 6.945611, 8.147801], [3.511172, 0.720134, 7.311581], [3.510126, 6.214659, 6.505794], [5.259614, -0.075516, 5.931872], [5.257399, 5.452324, 4.874788], [5.350037, 3.290693, 14.047563], [-0.003588, 4.841009, 14.726727], [5.262955, 6.374082, 15.464031], [5.246715, 4.053788, 16.307782], [-0.003267, 5.596038, 17.034091], [1.757119, -0.689674, 17.831949], [5.26749, 1.675712, 0.839206], [-0.003296, 3.220048, 1.572308], [-0.004398, 0.898441, 2.375978], [5.267586, 2.456144, 3.273078], [-0.005359, 4.009503, 3.787561], [5.413633, 5.499118, 12.919093], [5.371104, 2.991748, 11.852588], [-0.004113, 4.582988, 11.258653], [-0.003935, 2.090035, 10.483049], [5.261295, 3.806711, 9.645646], [5.252694, 1.438295, 8.920609], [-0.003859, 2.996916, 8.189801], [5.250933, 4.640908, 7.321313], [5.267731, 2.287654, 6.507423], [-0.002494, 3.848751, 5.965994], [-0.003513, 1.523781, 4.872385], [-0.003438, 7.183452, 14.041056], [1.672556, 0.95703, 14.695106], [-0.003702, 2.491152, 15.526049], [-0.003736, 0.113154, 16.316268], [1.755971, 1.66808, 17.045524], [3.510687, 3.243435, 17.845533], [-0.00778, 5.604044, 0.840777], [1.752582, 7.145343, 1.555878], [1.750053, 4.832047, 2.389485], [-0.004279, 6.382222, 3.274143], [1.753726, 0.082376, 3.761501], [-0.004348, 1.582952, 12.998969], [-0.004107, 7.054622, 11.83511], [1.90605, 0.5981, 11.518145], [1.676846, 6.107742, 10.41907], [-0.003528, -0.117004, 9.613001], [-0.00388, 5.362909, 8.823724], [1.761062, 6.9448, 8.149106], [-0.004514, 0.712249, 7.312586], [-0.003164, 6.226761, 6.467626], [1.760894, -0.074448, 5.935513], [1.763284, 5.454106, 4.872996]]}}, {"cell": "clean Σ5(310) tilt boundary", "dft_version": "0.2.0", "k_mesh": [5, 4, 2], "energy_eV": -492618.604804432, "stress_GPa": [[0.0488, 0.0481, -0.0132], [0.0481, 1.1617, 0.0395], [-0.0132, 0.0395, 0.5342]], "total_site_moment_bohr_magnetons": 187.54, "start_made_by": "relaxation in the learned potential PET-OMat", "start_angstrom": {"symbols": ["Co", "Co", "Co", "Co", "Co", "Co", "Co", "Co", "Co", "Co", "Co", "Co", "Co", "Co", "Co", "Co", "Co", "Co", "Co", "Co", "Co", "Co", "Co", "Co", "Co", "Co", "Co", "Co", "Co", "Co", "Co", "Co", "Co", "Co", "Co", "Co", "Co", "Co", "Co", "Co", "Co", "Co", "Co", "Co", "Co", "Co", "Co", "Co", "Co", "Co", "Co", "Co", "Co", "Co", "Co", "Co", "Co", "Co", "Co", "Co", "Co", "Co", "Co", "Co", "Co", "Co", "Co", "Co", "Co", "Co", "Co", "Co", "Co", "Co", "Co", "Co", "Co", "Co", "Co", "Co", "Co", "Co", "Co", "Co", "Co", "Co", "Co", "Co", "Co", "Co", "Co", "Co", "Co", "Co", "Co", "Co"], "cell": [[3.5138, 5.555806, 0.0], [-7.0276, 5.555806, 0.0], [0.0, 1.111161, 18.178242]], "positions": [[-2.636704, 10.810594, 14.196378], [-0.879789, 6.961, 14.578898], [-2.636742, 8.63243, 15.111154], [-4.393464, 4.709042, 15.663759], [-6.150515, 6.427801, 16.287619], [-0.879741, 8.071929, 16.793511], [-2.636578, 9.732866, 17.362056], [-4.393451, 5.840292, 17.896879], [-2.637217, 6.413641, 0.308053], [-0.88029, 8.076872, 0.842876], [-2.637127, 9.737809, 1.411421], [-0.880153, 5.826131, 1.917313], [-2.637203, 7.544891, 2.541173], [-0.880126, 9.177308, 3.093778], [-6.150879, 5.292933, 3.626034], [-0.880163, 6.999144, 4.008554], [-2.636998, 7.456499, 13.091003], [-0.879883, 9.191153, 13.092301], [-2.636728, 10.813626, 11.986656], [-0.880039, 6.962441, 11.600728], [-2.63668, 8.631593, 11.071899], [-4.393859, 4.705992, 10.527777], [-2.637061, 6.431985, 9.886999], [-0.880114, 8.075699, 9.394376], [-2.636754, 9.734039, 8.810556], [-4.393606, 5.821948, 8.317933], [-2.636809, 7.547941, 7.677155], [-0.880188, 9.178145, 7.133033], [-6.150629, 5.291491, 6.604204], [-0.88014, 6.996112, 6.218275], [-2.636985, 8.618585, 5.112631], [-4.39367, 4.797433, 5.113929], [0.877096, 5.254789, 14.196378], [-4.393589, 6.961, 14.578898], [0.877058, 3.076624, 15.111154], [-4.393464, 10.264847, 15.663759], [0.877085, 6.427801, 16.287619], [-4.393541, 8.071929, 16.793511], [0.877222, 4.177061, 17.362056], [2.634149, 5.840292, 17.896879], [-6.151017, 6.413641, 0.308053], [-4.39409, 8.076872, 0.842876], [0.876673, 4.182003, 1.411421], [-4.393953, 5.826131, 1.917313], [0.876597, 1.989085, 2.541173], [-4.393926, 9.177308, 3.093778], [0.876721, 5.292933, 3.626034], [-4.393963, 6.999144, 4.008554], [-6.150798, 7.456499, 13.091003], [-4.393683, 9.191153, 13.092301], [0.877072, 5.257821, 11.986656], [-4.393839, 6.962441, 11.600728], [0.87712, 3.075787, 11.071899], [-4.393859, 10.261798, 10.527777], [-6.150861, 6.431985, 9.886999], [-4.393914, 8.075699, 9.394376], [0.877046, 4.178233, 8.810556], [2.633994, 5.821948, 8.317933], [0.876991, 1.992135, 7.677155], [-4.393988, 9.178145, 7.133033], [0.876971, 5.291491, 6.604204], [-4.39394, 6.996112, 6.218275], [0.876815, 3.062779, 5.112631], [2.63393, 4.797433, 5.113929], [-2.636704, 5.254789, 14.196378], [2.634011, 6.961, 14.578898], [-2.636742, 3.076624, 15.111154], [-0.879664, 4.709042, 15.663759], [-2.636715, 6.427801, 16.287619], [-0.879741, 2.516124, 16.793511], [-2.636578, 4.177061, 17.362056], [-0.879651, 5.840292, 17.896879], [0.876583, 6.413641, 0.308053], [-0.88029, 2.521066, 0.842876], [-2.637127, 4.182003, 1.411421], [2.633647, 5.826131, 1.917313], [0.876597, 7.544891, 2.541173], [-0.880126, 3.621503, 3.093778], [-2.637079, 5.292933, 3.626034], [-0.880163, 1.443338, 4.008554], [0.876802, 7.456499, 13.091003], [-0.879883, 3.635347, 13.092301], [-2.636728, 5.257821, 11.986656], [2.633761, 6.962441, 11.600728], [-2.63668, 3.075787, 11.071899], [-0.880059, 4.705992, 10.527777], [0.876739, 6.431985, 9.886999], [-0.880114, 2.519893, 9.394376], [-2.636754, 4.178233, 8.810556], [-0.879806, 5.821948, 8.317933], [0.876991, 7.547941, 7.677155], [-0.880188, 3.62234, 7.133033], [-2.636829, 5.291491, 6.604204], [-0.88014, 1.440306, 6.218275], [-2.636985, 3.062779, 5.112631], [-0.87987, 4.797433, 5.113929]]}, "relaxed_by_dft_angstrom": {"symbols": ["Co", "Co", "Co", "Co", "Co", "Co", "Co", "Co", "Co", "Co", "Co", "Co", "Co", "Co", "Co", "Co", "Co", "Co", "Co", "Co", "Co", "Co", "Co", "Co", "Co", "Co", "Co", "Co", "Co", "Co", "Co", "Co", "Co", "Co", "Co", "Co", "Co", "Co", "Co", "Co", "Co", "Co", "Co", "Co", "Co", "Co", "Co", "Co", "Co", "Co", "Co", "Co", "Co", "Co", "Co", "Co", "Co", "Co", "Co", "Co", "Co", "Co", "Co", "Co", "Co", "Co", "Co", "Co", "Co", "Co", "Co", "Co", "Co", "Co", "Co", "Co", "Co", "Co", "Co", "Co", "Co", "Co", "Co", "Co", "Co", "Co", "Co", "Co", "Co", "Co", "Co", "Co", "Co", "Co", "Co", "Co"], "cell": [[3.5138, 5.555806, 0.0], [-7.0276, 5.555806, 0.0], [0.0, 1.111161, 18.178242]], "positions": [[-2.636446, 10.809522, 14.195969], [-0.879503, 6.940236, 14.581838], [-2.636291, 8.62345, 15.123669], [-4.393398, 4.700156, 15.673595], [-6.150312, 6.422511, 16.290955], [-0.879608, 8.066246, 16.784538], [-2.636683, 9.733011, 17.356532], [-4.393758, 5.841734, 17.901857], [-2.63691, 6.412199, 0.303075], [-0.880185, 8.076727, 0.8484], [-2.63726, 9.743492, 1.420394], [-0.880355, 5.831422, 1.913977], [-2.63727, 7.553777, 2.531337], [-0.880577, 9.186288, 3.081263], [-6.151165, 5.313697, 3.623094], [-0.880422, 7.000217, 4.008963], [-2.636435, 7.434305, 13.09108], [-0.879287, 9.23445, 13.08801], [-2.636367, 10.818494, 11.985196], [-0.879501, 6.948737, 11.59576], [-2.636293, 8.628003, 11.05985], [-4.393476, 4.69969, 10.51775], [-2.636699, 6.430099, 9.886192], [-0.87992, 8.073597, 9.393431], [-2.636948, 9.736141, 8.811501], [-4.393969, 5.823833, 8.31874], [-2.637192, 7.554242, 7.687182], [-0.880575, 9.181736, 7.145081], [-6.151167, 5.305195, 6.609172], [-0.8805, 6.991244, 6.219736], [-2.637581, 8.575288, 5.116922], [-4.394232, 4.819628, 5.113852], [0.877354, 5.253716, 14.195969], [-4.393303, 6.940236, 14.581838], [0.877509, 3.067644, 15.123669], [-4.393398, 10.255962, 15.673595], [0.877288, 6.422511, 16.290955], [-4.393408, 8.066246, 16.784538], [0.877117, 4.177205, 17.356532], [2.633842, 5.841734, 17.901857], [-6.15071, 6.412199, 0.303075], [-4.393985, 8.076727, 0.8484], [0.87654, 4.187686, 1.420394], [-4.394155, 5.831422, 1.913977], [0.87653, 1.997971, 2.531337], [-4.394377, 9.186288, 3.081263], [0.876435, 5.313697, 3.623094], [-4.394222, 7.000217, 4.008963], [-6.150235, 7.434305, 13.09108], [-4.393087, 9.23445, 13.08801], [0.877433, 5.262688, 11.985196], [-4.393301, 6.948737, 11.59576], [0.877507, 3.072197, 11.05985], [-4.393476, 10.255496, 10.51775], [-6.150499, 6.430099, 9.886192], [-4.39372, 8.073597, 9.393431], [0.876852, 4.180335, 8.811501], [2.633631, 5.823833, 8.31874], [0.876608, 1.998436, 7.687182], [-4.394375, 9.181736, 7.145081], [0.876433, 5.305195, 6.609172], [-4.3943, 6.991244, 6.219736], [0.876219, 3.019482, 5.116922], [2.633368, 4.819628, 5.113852], [-2.636446, 5.253716, 14.195969], [2.634297, 6.940236, 14.581838], [-2.636291, 3.067644, 15.123669], [-0.879598, 4.700156, 15.673595], [-2.636512, 6.422511, 16.290955], [-0.879608, 2.51044, 16.784538], [-2.636683, 4.177205, 17.356532], [-0.879958, 5.841734, 17.901857], [0.87689, 6.412199, 0.303075], [-0.880185, 2.520921, 0.8484], [-2.63726, 4.187686, 1.420394], [2.633445, 5.831422, 1.913977], [0.87653, 7.553777, 2.531337], [-0.880577, 3.630482, 3.081263], [-2.637365, 5.313697, 3.623094], [-0.880422, 1.444411, 4.008963], [0.877365, 7.434305, 13.09108], [-0.879287, 3.678644, 13.08801], [-2.636367, 5.262688, 11.985196], [2.634299, 6.948737, 11.59576], [-2.636293, 3.072197, 11.05985], [-0.879676, 4.69969, 10.51775], [0.877101, 6.430099, 9.886192], [-0.87992, 2.517791, 9.393431], [-2.636948, 4.180335, 8.811501], [-0.880169, 5.823833, 8.31874], [0.876608, 7.554242, 7.687182], [-0.880575, 3.62593, 7.145081], [-2.637367, 5.305195, 6.609172], [-0.8805, 1.435438, 6.219736], [-2.637581, 3.019482, 5.116922], [-0.880432, 4.819628, 5.113852]]}}, {"cell": "Σ5(310) tilt boundary with one Nb", "site": "in place of one Co, 0.0 Å from site 2, 14 neighbours at 2.56–2.80 Å and the next at 3.47, -0.5 µB", "energy_from_the_grain_eV": -1.215, "dft_version": "0.2.0", "k_mesh": [5, 4, 2], "energy_eV": -492051.2316923167, "stress_GPa": [[-0.8339, 0.0457, -0.0122], [0.0457, 0.1238, -0.0086], [-0.0122, -0.0086, -0.5716]], "total_site_moment_bohr_magnetons": 183.66, "start_made_by": "relaxation in the learned potential PET-OMat", "start_angstrom": {"symbols": ["Co", "Co", "Co", "Co", "Co", "Co", "Co", "Co", "Co", "Co", "Co", "Co", "Co", "Co", "Co", "Co", "Co", "Co", "Co", "Co", "Co", "Co", "Co", "Co", "Co", "Co", "Co", "Co", "Co", "Co", "Co", "Co", "Co", "Co", "Co", "Co", "Co", "Co", "Co", "Co", "Co", "Co", "Co", "Co", "Co", "Co", "Co", "Co", "Co", "Co", "Co", "Co", "Co", "Co", "Co", "Co", "Co", "Co", "Co", "Co", "Co", "Co", "Co", "Co", "Co", "Co", "Co", "Co", "Co", "Co", "Co", "Co", "Co", "Co", "Co", "Co", "Co", "Co", "Co", "Co", "Co", "Nb", "Co", "Co", "Co", "Co", "Co", "Co", "Co", "Co", "Co", "Co", "Co", "Co", "Co", "Co"], "cell": [[3.5138, 5.555806, 0.0], [-7.0276, 5.555806, 0.0], [0.0, 1.111161, 18.178242]], "positions": [[-2.627334, 10.797419, 14.204959], [-0.885931, 6.885026, 14.558841], [-2.622898, 8.609614, 15.139706], [-4.413934, 4.70012, 15.722926], [-6.142666, 6.423221, 16.316931], [-0.885346, 8.052475, 16.795316], [-2.633681, 9.729157, 17.388575], [-4.392814, 5.843835, 17.929448], [-2.635381, 6.411822, 0.325852], [-0.878503, 8.075567, 0.861473], [-2.636391, 9.749381, 1.435673], [-0.877809, 5.834664, 1.927022], [-2.635552, 7.560917, 2.540631], [-0.87989, 9.192646, 3.089451], [-6.150558, 5.322921, 3.632181], [-0.879479, 7.007532, 4.012489], [-2.662635, 7.443835, 13.095797], [-0.855942, 9.201109, 13.093297], [-2.626537, 10.807168, 11.987485], [-0.885564, 6.897645, 11.626255], [-2.622392, 8.615442, 11.05375], [-4.414365, 4.70138, 10.47908], [-2.636826, 6.430531, 9.8686], [-0.885792, 8.062649, 9.392554], [-2.632826, 9.736891, 8.789454], [-4.391737, 5.829407, 8.300226], [-2.634961, 7.558917, 7.671043], [-0.877197, 9.184949, 7.140669], [-6.151723, 5.315269, 6.60124], [-0.87304, 6.998288, 6.217597], [-2.636273, 8.582255, 5.119808], [-4.393942, 4.827386, 5.115229], [0.957344, 5.278291, 14.223447], [-4.410812, 6.959175, 14.620925], [0.908091, 3.076116, 15.165264], [-4.361767, 10.252616, 15.718525], [0.872559, 6.421238, 16.314158], [-4.385516, 8.06597, 16.814753], [0.878605, 4.182163, 17.373143], [2.63629, 5.848867, 17.920254], [-6.151122, 6.418654, 0.318414], [-4.394031, 8.082483, 0.8668], [0.878929, 4.192656, 1.433749], [-4.394904, 5.837641, 1.928374], [0.876585, 2.005905, 2.542447], [-4.392674, 9.193326, 3.090035], [0.876275, 5.321224, 3.629623], [-4.392213, 7.008834, 4.01212], [-6.142672, 7.403146, 13.094736], [-4.422701, 9.232172, 13.093272], [0.956715, 5.287966, 11.966361], [-4.410288, 6.969784, 11.564186], [0.907858, 3.082592, 11.028203], [-4.360636, 10.253293, 10.484316], [-6.14219, 6.434049, 9.870347], [-4.384929, 8.077175, 9.372536], [0.87867, 4.189645, 8.806408], [2.636232, 5.834352, 8.311271], [0.875583, 2.009124, 7.682606], [-4.393741, 9.190538, 7.136535], [0.878674, 5.312964, 6.60439], [-4.396689, 7.001617, 6.216474], [0.876997, 3.026802, 5.116302], [2.632962, 4.829381, 5.113445], [-2.720362, 5.280267, 14.21853], [2.660144, 6.934424, 14.639043], [-2.677311, 3.058428, 15.153472], [-0.886831, 4.719038, 15.709877], [-2.637405, 6.419414, 16.317567], [-0.879758, 2.520996, 16.790482], [-2.639632, 4.176876, 17.37151], [-0.881432, 5.841339, 17.924952], [0.878402, 6.41568, 0.317038], [-0.880095, 2.524329, 0.861511], [-2.637621, 4.189831, 1.435071], [2.634173, 5.837273, 1.926413], [0.876866, 7.559493, 2.540605], [-0.879813, 3.636787, 3.087961], [-2.636546, 5.32132, 3.630545], [-0.880387, 1.453031, 4.012932], [0.898106, 7.4026, 13.095269], [-0.876093, 3.800538, 13.094059], [-2.718616, 5.291363, 11.970506], [2.659467, 6.94475, 11.546929], [-2.676491, 3.065228, 11.040416], [-0.886591, 4.720979, 10.493227], [0.871833, 6.43215, 9.873076], [-0.879917, 2.532843, 9.398001], [-2.63928, 4.184757, 8.807141], [-0.882, 5.825783, 8.303897], [0.879476, 7.56239, 7.684788], [-0.880093, 3.632967, 7.142025], [-2.637456, 5.311639, 6.600525], [-0.880297, 1.444208, 6.218879], [-2.636191, 3.026262, 5.116765], [-0.878823, 4.826619, 5.115526]]}, "relaxed_by_dft_angstrom": {"symbols": ["Co", "Co", "Co", "Co", "Co", "Co", "Co", "Co", "Co", "Co", "Co", "Co", "Co", "Co", "Co", "Co", "Co", "Co", "Co", "Co", "Co", "Co", "Co", "Co", "Co", "Co", "Co", "Co", "Co", "Co", "Co", "Co", "Co", "Co", "Co", "Co", "Co", "Co", "Co", "Co", "Co", "Co", "Co", "Co", "Co", "Co", "Co", "Co", "Co", "Co", "Co", "Co", "Co", "Co", "Co", "Co", "Co", "Co", "Co", "Co", "Co", "Co", "Co", "Co", "Co", "Co", "Co", "Co", "Co", "Co", "Co", "Co", "Co", "Co", "Co", "Co", "Co", "Co", "Co", "Co", "Co", "Nb", "Co", "Co", "Co", "Co", "Co", "Co", "Co", "Co", "Co", "Co", "Co", "Co", "Co", "Co"], "cell": [[3.5138, 5.555806, 0.0], [-7.0276, 5.555806, 0.0], [0.0, 1.111161, 18.178242]], "positions": [[-2.6233, 10.792824, 14.205995], [-0.890391, 6.912767, 14.571382], [-2.626366, 8.616267, 15.15197], [-4.406954, 4.697755, 15.717637], [-6.141655, 6.420387, 16.318334], [-0.88529, 8.056919, 16.80675], [-2.633168, 9.730641, 17.39083], [-4.391607, 5.842435, 17.927951], [-2.634714, 6.412837, 0.32778], [-0.876903, 8.077644, 0.86454], [-2.636673, 9.748263, 1.43731], [-0.876783, 5.834183, 1.928437], [-2.634645, 7.559298, 2.542427], [-0.880069, 9.193634, 3.091592], [-6.149873, 5.321664, 3.631378], [-0.879118, 7.008342, 4.012263], [-2.672999, 7.463271, 13.095788], [-0.840837, 9.210346, 13.093171], [-2.623186, 10.802164, 11.984603], [-0.889633, 6.920926, 11.61792], [-2.625479, 8.621231, 11.040818], [-4.407088, 4.697182, 10.482573], [-2.637966, 6.429033, 9.867574], [-0.886201, 8.065843, 9.381085], [-2.633191, 9.737737, 8.785286], [-4.390315, 5.828678, 8.301112], [-2.633622, 7.55833, 7.66771], [-0.876053, 9.188349, 7.138192], [-6.15226, 5.314061, 6.600216], [-0.870677, 7.001523, 6.216334], [-2.635042, 8.583751, 5.119338], [-4.393489, 4.832134, 5.115079], [0.951193, 5.280336, 14.222248], [-4.406588, 6.969522, 14.63002], [0.904594, 3.076594, 15.162558], [-4.369264, 10.251215, 15.716948], [0.874327, 6.421755, 16.309741], [-4.386396, 8.066322, 16.825116], [0.877129, 4.18136, 17.37406], [2.635928, 5.847372, 17.919857], [-6.152655, 6.417752, 0.32104], [-4.394578, 8.082268, 0.868633], [0.877647, 4.190618, 1.434494], [-4.394881, 5.836283, 1.929009], [0.876349, 2.003946, 2.544965], [-4.392904, 9.193231, 3.090883], [0.876194, 5.31791, 3.627642], [-4.390729, 7.010297, 4.011536], [-6.119462, 7.394344, 13.095264], [-4.429321, 9.239034, 13.091795], [0.949712, 5.287183, 11.967329], [-4.405857, 6.977515, 11.556424], [0.902583, 3.080327, 11.030298], [-4.36861, 10.248597, 10.484467], [-6.142494, 6.429226, 9.868539], [-4.385994, 8.074027, 9.362071], [0.876368, 4.186507, 8.805693], [2.634353, 5.832064, 8.3104], [0.873179, 2.008092, 7.678559], [-4.394209, 9.190348, 7.133795], [0.878926, 5.309388, 6.606694], [-4.398805, 7.00265, 6.215608], [0.875542, 3.026736, 5.11128], [2.632414, 4.831626, 5.112338], [-2.720138, 5.29567, 14.21549], [2.663065, 6.92699, 14.632322], [-2.672128, 3.061764, 15.15356], [-0.88726, 4.727443, 15.700639], [-2.639152, 6.420483, 16.319735], [-0.87872, 2.520405, 16.79288], [-2.63749, 4.176417, 17.374936], [-0.880847, 5.842377, 17.92313], [0.879712, 6.412771, 0.317647], [-0.879928, 2.52385, 0.864259], [-2.63576, 4.190927, 1.435335], [2.633716, 5.836048, 1.926196], [0.87681, 7.558828, 2.54192], [-0.879441, 3.635616, 3.091807], [-2.635358, 5.31811, 3.631733], [-0.882554, 1.452188, 4.011922], [0.888125, 7.392602, 13.096677], [-0.882301, 3.712962, 13.097618], [-2.719048, 5.303924, 11.975932], [2.661666, 6.93272, 11.556965], [-2.671105, 3.066269, 11.038387], [-0.888627, 4.728593, 10.498869], [0.872856, 6.429736, 9.877528], [-0.87937, 2.529461, 9.395712], [-2.637656, 4.183611, 8.803605], [-0.881416, 5.827131, 8.304608], [0.879376, 7.559762, 7.683595], [-0.882412, 3.632894, 7.139141], [-2.635763, 5.314272, 6.601649], [-0.882743, 1.444875, 6.217623], [-2.636112, 3.028064, 5.115313], [-0.877152, 4.831167, 5.116108]]}}, {"cell": "clean Σ5(100) twist boundary", "dft_version": "0.2.0", "k_mesh": [4, 4, 2], "energy_eV": -513145.8008726877, "stress_GPa": [[2.1205, -0.0032, 0.052], [-0.0032, 2.1253, -0.1039], [0.052, -0.1039, 0.7762]], "total_site_moment_bohr_magnetons": 195.7, "start_made_by": "relaxation in the learned potential PET-OMat", "start_angstrom": {"symbols": ["Co", "Co", "Co", "Co", "Co", "Co", "Co", "Co", "Co", "Co", "Co", "Co", "Co", "Co", "Co", "Co", "Co", "Co", "Co", "Co", "Co", "Co", "Co", "Co", "Co", "Co", "Co", "Co", "Co", "Co", "Co", "Co", "Co", "Co", "Co", "Co", "Co", "Co", "Co", "Co", "Co", "Co", "Co", "Co", "Co", "Co", "Co", "Co", "Co", "Co", "Co", "Co", "Co", "Co", "Co", "Co", "Co", "Co", "Co", "Co", "Co", "Co", "Co", "Co", "Co", "Co", "Co", "Co", "Co", "Co", "Co", "Co", "Co", "Co", "Co", "Co", "Co", "Co", "Co", "Co", "Co", "Co", "Co", "Co", "Co", "Co", "Co", "Co", "Co", "Co", "Co", "Co", "Co", "Co", "Co", "Co", "Co", "Co", "Co", "Co"], "cell": [[7.453895, -2.484632, 0.0], [2.484632, 7.453895, 0.0], [0.041411, -0.082821, 18.012229]], "positions": [[7.555285, 2.411191, 14.566749], [2.457577, 2.412761, 14.564645], [2.53662, 4.83325, 14.547994], [4.999454, 2.428413, 14.39701], [7.508661, -0.006897, 14.579157], [8.761604, 3.664341, 16.238944], [3.777966, 3.635213, 16.248772], [6.243269, 1.19243, 16.242713], [1.264661, 1.160509, 16.253542], [1.291151, 3.660859, 16.351185], [2.486001, 7.464932, 0.010518], [7.440442, 0.000803, 0.009139], [7.444361, 2.511895, 0.010707], [2.500426, 2.479785, 0.010321], [2.503322, 4.995065, 0.011922], [1.223394, 1.243916, 1.786878], [1.245772, 3.738006, 1.681547], [8.720062, 3.747938, 1.788441], [3.739682, 3.717143, 1.787354], [6.204811, 1.275381, 1.787699], [2.422438, 2.496818, 3.469056], [2.486878, 4.914631, 3.468794], [2.488417, 7.46432, 3.637353], [7.458682, 0.075435, 3.467399], [7.521989, 2.493816, 3.467871], [2.769241, 5.7717, 12.472725], [7.165768, -0.792041, 12.474829], [6.664953, 2.788164, 12.49148], [8.703415, 1.23207, 12.642464], [3.291428, 2.215989, 12.460317], [6.980185, 1.015601, 10.80053], [1.482067, 2.015431, 10.790702], [8.460918, 2.968712, 10.796761], [2.963584, 3.974241, 10.785932], [7.464391, -2.47404, 10.688289], [8.698516, 1.25148, 9.016727], [3.215246, 2.239615, 9.018106], [2.741839, 5.705359, 9.016538], [7.203685, -0.715155, 9.016925], [6.733015, 2.747258, 9.015323], [2.964139, 3.974005, 7.240367], [4.972838, 2.495453, 7.345698], [6.980726, 1.01503, 7.238804], [1.48323, 2.018467, 7.239891], [8.462793, 2.970995, 7.239546], [7.170519, -0.787765, 5.558189], [6.658802, 2.782363, 5.558451], [8.699477, 1.253781, 5.389892], [3.285895, 2.209428, 5.559846], [2.773953, 5.778308, 5.559375], [2.586021, -0.073441, 14.566749], [7.426841, 4.897393, 14.564645], [5.021252, -0.136013, 14.547994], [2.514822, 7.397676, 14.39701], [5.024029, 4.962367, 14.579157], [3.792341, 1.17971, 16.238944], [6.262598, -1.33405, 16.248772], [3.758637, 6.161694, 16.242713], [6.233924, 3.645141, 16.253542], [6.260415, 6.145491, 16.351185], [4.970633, 2.495669, 0.010518], [4.95581, 4.970066, 0.009139], [2.475097, 0.027263, 0.010707], [7.469689, 4.964416, 0.010321], [4.987954, 0.025801, 0.011922], [6.192657, 3.728548, 1.786878], [6.215035, 6.222638, 1.681547], [3.750799, 1.263307, 1.788441], [6.224313, -1.25212, 1.787354], [3.720179, 6.244645, 1.787699], [7.391701, 4.98145, 3.469056], [4.97151, -0.054632, 3.468794], [4.973049, 2.495057, 3.637353], [4.97405, 5.044698, 3.467399], [2.552725, 0.009185, 3.467871], [5.253872, 0.802436, 12.472725], [4.681136, 4.177223, 12.474829], [1.69569, 0.303532, 12.49148], [3.734152, -1.252562, 12.642464], [8.260691, 4.700621, 12.460317], [4.495553, 5.984865, 10.80053], [6.451331, 4.500063, 10.790702], [3.491655, 0.48408, 10.796761], [5.448216, -0.995022, 10.785932], [4.979759, 2.495223, 10.688289], [3.729253, -1.233151, 9.016727], [8.184509, 4.724247, 9.018106], [5.226471, 0.736095, 9.016538], [4.719053, 4.254109, 9.016925], [1.763752, 0.262626, 9.015323], [5.448771, -0.995259, 7.240367], [7.45747, -2.473811, 7.345698], [4.496095, 5.984294, 7.238804], [6.452494, 4.503098, 7.239891], [3.49353, 0.486364, 7.239546], [4.685887, 4.181498, 5.558189], [1.689539, 0.297731, 5.558451], [3.730213, -1.230851, 5.389892], [8.255159, 4.69406, 5.559846], [5.258585, 0.809045, 5.559375]]}, "relaxed_by_dft_angstrom": {"symbols": ["Co", "Co", "Co", "Co", "Co", "Co", "Co", "Co", "Co", "Co", "Co", "Co", "Co", "Co", "Co", "Co", "Co", "Co", "Co", "Co", "Co", "Co", "Co", "Co", "Co", "Co", "Co", "Co", "Co", "Co", "Co", "Co", "Co", "Co", "Co", "Co", "Co", "Co", "Co", "Co", "Co", "Co", "Co", "Co", "Co", "Co", "Co", "Co", "Co", "Co", "Co", "Co", "Co", "Co", "Co", "Co", "Co", "Co", "Co", "Co", "Co", "Co", "Co", "Co", "Co", "Co", "Co", "Co", "Co", "Co", "Co", "Co", "Co", "Co", "Co", "Co", "Co", "Co", "Co", "Co", "Co", "Co", "Co", "Co", "Co", "Co", "Co", "Co", "Co", "Co", "Co", "Co", "Co", "Co", "Co", "Co", "Co", "Co", "Co", "Co"], "cell": [[7.453895, -2.484632, 0.0], [2.484632, 7.453895, 0.0], [0.041411, -0.082821, 18.012229]], "positions": [[7.574829, 2.418711, 14.557733], [2.432145, 2.408647, 14.555177], [2.541164, 4.8124, 14.54188], [4.997622, 2.438359, 14.390403], [7.501468, 0.018266, 14.568661], [8.760157, 3.667073, 16.238679], [3.775393, 3.638, 16.252567], [6.242209, 1.196888, 16.241998], [1.262055, 1.164891, 16.256473], [1.288668, 3.663792, 16.35432], [2.48478, 7.466717, 0.010639], [7.432556, 0.006865, 0.010212], [7.447611, 2.520779, 0.010316], [2.496038, 2.474037, 0.010935], [2.510206, 4.99364, 0.011153], [1.222444, 1.245851, 1.785334], [1.245297, 3.739597, 1.678866], [8.720533, 3.748169, 1.787261], [3.738557, 3.717602, 1.785328], [6.205424, 1.27712, 1.787202], [2.399749, 2.491655, 3.476951], [2.492056, 4.89271, 3.477289], [2.486952, 7.46588, 3.64385], [7.45224, 0.099365, 3.477366], [7.544876, 2.500732, 3.477572], [2.786984, 5.782823, 12.481741], [7.147217, -0.809918, 12.484297], [6.650999, 2.804309, 12.497594], [8.710272, 1.224636, 12.649071], [3.307243, 2.195138, 12.470813], [6.981502, 1.012804, 10.800795], [1.482753, 2.0117, 10.786907], [8.463848, 2.965188, 10.797476], [2.965526, 3.969527, 10.783001], [7.465246, -2.477787, 10.685154], [8.699212, 1.249433, 9.016606], [3.215365, 2.22967, 9.017033], [2.750897, 5.702629, 9.016929], [7.196454, -0.715217, 9.016311], [6.736006, 2.75362, 9.016092], [2.965117, 3.972084, 7.241911], [4.973826, 2.494118, 7.348379], [6.981194, 1.015268, 7.239984], [1.482923, 2.017292, 7.241917], [8.464552, 2.970443, 7.240043], [7.152775, -0.802818, 5.550295], [6.644372, 2.799658, 5.549956], [8.699845, 1.251672, 5.383395], [3.301175, 2.189917, 5.549879], [2.793218, 5.792469, 5.549673], [2.605566, -0.06592, 14.557733], [7.401409, 4.893279, 14.555177], [5.025795, -0.156864, 14.54188], [2.51299, 7.407622, 14.390403], [5.016837, 4.987529, 14.568661], [3.790894, 1.182442, 16.238679], [6.260024, -1.331263, 16.252567], [3.757577, 6.166151, 16.241998], [6.231318, 3.649522, 16.256473], [6.257931, 6.148423, 16.35432], [4.969412, 2.497453, 0.010639], [4.947925, 4.976129, 0.010212], [2.478348, 0.036147, 0.010316], [7.465301, 4.958669, 0.010935], [4.994838, 0.024376, 0.011153], [6.191707, 3.730483, 1.785334], [6.21456, 6.224229, 1.678866], [3.751269, 1.263538, 1.787261], [6.223189, -1.251661, 1.785328], [3.720792, 6.246383, 1.787202], [7.369012, 4.976286, 3.476951], [4.976688, -0.076554, 3.477289], [4.971583, 2.496616, 3.64385], [4.967609, 5.068629, 3.477366], [2.575613, 0.016101, 3.477572], [5.271616, 0.813559, 12.481741], [4.662586, 4.159346, 12.484297], [1.681735, 0.319677, 12.497594], [3.741009, -1.259995, 12.649071], [8.276506, 4.679769, 12.470813], [4.49687, 5.982068, 10.800795], [6.452016, 4.496331, 10.786907], [3.494584, 0.480557, 10.797476], [5.450158, -0.999736, 10.783001], [4.980614, 2.491477, 10.685154], [3.729948, -1.235199, 9.016606], [8.184628, 4.714302, 9.017033], [5.235528, 0.733366, 9.016929], [4.711823, 4.254047, 9.016311], [1.766742, 0.268989, 9.016092], [5.449749, -0.99718, 7.241911], [7.458458, -2.475146, 7.348379], [4.496562, 5.984532, 7.239984], [6.452186, 4.501924, 7.241917], [3.495288, 0.485811, 7.240043], [4.668143, 4.166445, 5.550295], [1.675108, 0.315026, 5.549956], [3.730581, -1.232959, 5.383395], [8.270438, 4.674549, 5.549879], [5.27785, 0.823206, 5.549673]]}}, {"cell": "Σ5(100) twist boundary with one Nb", "site": "in place of one Co, with the grains slid, 12 neighbours at 2.62–2.70 Å and the next at 3.34, -0.4 µB", "energy_from_the_grain_eV": -0.638, "dft_version": "0.2.0", "k_mesh": [4, 4, 2], "energy_eV": -512577.83933024143, "stress_GPa": [[1.1952, -0.0044, 0.0541], [-0.0044, 1.2033, -0.0975], [0.0541, -0.0975, -0.671]], "total_site_moment_bohr_magnetons": 192.22, "start_made_by": "relaxation in the learned potential PET-OMat", "start_angstrom": {"symbols": ["Co", "Co", "Co", "Co", "Co", "Co", "Co", "Co", "Co", "Co", "Co", "Co", "Co", "Co", "Co", "Co", "Co", "Co", "Co", "Co", "Co", "Co", "Co", "Co", "Co", "Co", "Co", "Co", "Co", "Co", "Co", "Co", "Co", "Co", "Co", "Co", "Co", "Co", "Co", "Co", "Co", "Co", "Co", "Co", "Co", "Co", "Co", "Co", "Co", "Co", "Co", "Co", "Co", "Co", "Co", "Co", "Co", "Co", "Co", "Co", "Co", "Co", "Co", "Co", "Co", "Co", "Co", "Co", "Co", "Co", "Co", "Co", "Co", "Co", "Co", "Co", "Co", "Co", "Co", "Co", "Co", "Co", "Co", "Co", "Co", "Co", "Co", "Co", "Co", "Co", "Co", "Co", "Co", "Co", "Co", "Co", "Co", "Co", "Co", "Nb"], "cell": [[7.453895, -2.484632, 0.0], [2.484632, 7.453895, 0.0], [0.041411, -0.082821, 18.012229]], "positions": [[7.028046, 2.106352, 14.542693], [1.993131, 2.178222, 14.394454], [2.047586, 4.694025, 14.580619], [4.573609, 2.171725, 14.565493], [6.920821, -0.294511, 14.557471], [8.225488, 3.431442, 16.241149], [3.250183, 3.396175, 16.257471], [5.763159, 0.933016, 16.352503], [0.807833, 0.940043, 16.239844], [0.791801, 3.390888, 16.252122], [1.979726, 7.236154, -0.00326], [6.962156, -0.242821, 0.010792], [6.974777, 2.269049, 0.010568], [1.983697, 2.242236, 0.00041], [1.979857, 4.723973, -0.005974], [0.767713, 1.005466, 1.764353], [0.766109, 3.472547, 1.770282], [8.203658, 3.51258, 1.762198], [3.208666, 3.492197, 1.760064], [5.718536, 1.007044, 1.717326], [1.967253, 2.243279, 3.626171], [2.012365, 4.761731, 3.467822], [2.040243, 7.198881, 3.465328], [6.933344, -0.233909, 3.436014], [7.001648, 2.235097, 3.434263], [3.255374, 5.969297, 12.665668], [7.74562, -0.528004, 12.479716], [7.228421, 3.058943, 12.490408], [9.158883, 1.441577, 12.494324], [3.701777, 2.524104, 12.514106], [7.43819, 1.245971, 10.799478], [2.001334, 2.248977, 10.710066], [8.974439, 3.255434, 10.826846], [3.472176, 4.254586, 10.813116], [7.967036, -2.249292, 10.819807], [9.196518, 1.532365, 9.044953], [3.742573, 2.500136, 9.038143], [3.242809, 5.976533, 9.045932], [7.693654, -0.491961, 9.042642], [7.22336, 2.996568, 9.04187], [3.438488, 4.264663, 7.26102], [5.4736, 2.758638, 7.318303], [7.470115, 1.259108, 7.319677], [1.993501, 2.252061, 7.364749], [8.977696, 3.293266, 7.258538], [7.837581, -0.604103, 5.533956], [7.310318, 3.164715, 5.528424], [9.058949, 1.475384, 5.547099], [3.598639, 2.595753, 5.527638], [3.252885, 5.995189, 5.376995], [2.061247, -0.377506, 14.544635], [6.962243, 4.662911, 14.394742], [4.534223, -0.273868, 14.578437], [2.088011, 7.142556, 14.56803], [4.437063, 4.673263, 14.560079], [3.262018, 0.946715, 16.242612], [5.735064, -1.5671, 16.258851], [3.278702, 5.902305, 16.347374], [5.776744, 3.419138, 16.241467], [5.767027, 5.875547, 16.251226], [4.464004, 2.262423, 0.009832], [4.477427, 4.722215, -0.002363], [2.010041, -0.215421, -0.002128], [6.953379, 4.726868, 0.000414], [4.468945, -0.24545, 0.007418], [5.734827, 3.511532, 1.772709], [5.714764, 5.955877, 1.761333], [3.213883, 1.026199, 1.771529], [5.695511, -1.497241, 1.769172], [3.233771, 5.976134, 1.670014], [6.937037, 4.728003, 3.624875], [4.461606, -0.239093, 3.432303], [4.492617, 2.267229, 3.430053], [4.414514, 4.771631, 3.471461], [1.997555, -0.282639, 3.47131], [5.739829, 0.999805, 12.658108], [5.262493, 4.437044, 12.482822], [2.263013, 0.576282, 12.492749], [4.192707, -1.041568, 12.492153], [8.669287, 5.013159, 12.51703], [4.951623, 6.212811, 10.811811], [6.970118, 4.733931, 10.710478], [4.003565, 0.768255, 10.814438], [5.958922, -0.716154, 10.801048], [5.480216, 2.721784, 10.807765], [4.219551, -0.970701, 9.040962], [8.729294, 4.977487, 9.042411], [5.727333, 1.007233, 9.031058], [5.190913, 4.484844, 9.045764], [2.247067, 0.493508, 9.045225], [5.970427, -0.741279, 7.320831], [8.003835, -2.247188, 7.260709], [4.948056, 6.181233, 7.260462], [6.962436, 4.736301, 7.363735], [3.971866, 0.761584, 7.316053], [5.235557, 4.333974, 5.545579], [2.366629, 0.561761, 5.543818], [4.116697, -1.127125, 5.532846], [8.686209, 5.111777, 5.539229], [5.738785, 1.023989, 5.365054]]}, "relaxed_by_dft_angstrom": {"symbols": ["Co", "Co", "Co", "Co", "Co", "Co", "Co", "Co", "Co", "Co", "Co", "Co", "Co", "Co", "Co", "Co", "Co", "Co", "Co", "Co", "Co", "Co", "Co", "Co", "Co", "Co", "Co", "Co", "Co", "Co", "Co", "Co", "Co", "Co", "Co", "Co", "Co", "Co", "Co", "Co", "Co", "Co", "Co", "Co", "Co", "Co", "Co", "Co", "Co", "Co", "Co", "Co", "Co", "Co", "Co", "Co", "Co", "Co", "Co", "Co", "Co", "Co", "Co", "Co", "Co", "Co", "Co", "Co", "Co", "Co", "Co", "Co", "Co", "Co", "Co", "Co", "Co", "Co", "Co", "Co", "Co", "Co", "Co", "Co", "Co", "Co", "Co", "Co", "Co", "Co", "Co", "Co", "Co", "Co", "Co", "Co", "Co", "Co", "Co", "Nb"], "cell": [[7.453895, -2.484632, 0.0], [2.484632, 7.453895, 0.0], [0.041411, -0.082821, 18.012229]], "positions": [[7.012638, 2.089575, 14.548174], [2.01487, 2.191169, 14.393652], [2.03374, 4.741849, 14.576675], [4.59031, 2.174581, 14.565332], [6.909968, -0.317613, 14.561106], [8.22759, 3.438245, 16.241412], [3.250597, 3.402562, 16.253878], [5.76176, 0.936093, 16.350513], [0.810292, 0.942608, 16.238362], [0.792831, 3.395921, 16.251068], [1.985481, 7.245379, -0.005462], [6.965427, -0.24803, 0.006205], [6.97771, 2.262229, 0.00696], [1.989207, 2.255217, -5.6e-05], [1.968995, 4.737117, -0.006006], [0.76956, 1.008068, 1.758723], [0.765718, 3.478438, 1.764072], [8.207067, 3.518745, 1.759514], [3.211539, 3.500994, 1.758557], [5.717777, 1.012459, 1.707879], [1.990389, 2.252139, 3.615231], [1.997186, 4.800365, 3.469084], [2.053352, 7.217983, 3.46825], [6.933773, -0.24897, 3.428047], [6.977985, 2.22618, 3.428462], [3.243841, 5.950764, 12.664013], [7.778143, -0.536171, 12.481123], [7.25834, 3.049189, 12.490425], [9.136135, 1.431209, 12.499848], [3.67351, 2.554264, 12.50855], [7.439788, 1.239047, 10.799781], [1.999509, 2.245326, 10.714207], [8.97229, 3.250884, 10.824706], [3.470247, 4.251647, 10.813252], [7.96791, -2.253072, 10.820263], [9.195075, 1.526676, 9.0531], [3.741137, 2.506689, 9.04458], [3.233982, 5.971096, 9.046423], [7.702307, -0.50227, 9.046982], [7.22413, 2.984068, 9.046214], [3.451427, 4.260573, 7.266852], [5.465166, 2.754078, 7.325214], [7.469687, 1.258598, 7.32613], [1.992129, 2.246835, 7.359353], [8.975858, 3.271935, 7.265728], [7.867912, -0.624419, 5.523884], [7.347419, 3.154644, 5.525123], [9.028158, 1.456213, 5.544927], [3.569306, 2.632559, 5.5259], [3.236347, 5.977078, 5.365404], [2.046822, -0.397139, 14.54949], [6.983698, 4.675533, 14.393589], [4.522186, -0.229144, 14.574767], [2.107037, 7.147455, 14.567164], [4.423191, 4.647632, 14.562448], [3.263754, 0.952146, 16.242113], [5.736477, -1.561168, 16.25479], [3.27744, 5.905286, 16.346002], [5.778336, 3.42197, 16.239278], [5.767448, 5.87937, 16.249987], [4.470281, 2.273169, 0.005669], [4.481136, 4.718155, -0.004873], [2.011459, -0.222067, -0.00418], [6.958444, 4.739742, 2.1e-05], [4.456578, -0.232073, 0.005257], [5.736562, 3.513655, 1.765182], [5.714182, 5.960464, 1.757975], [3.216961, 1.031815, 1.765492], [5.698482, -1.488845, 1.764461], [3.233283, 5.981689, 1.671605], [6.960449, 4.737134, 3.615047], [4.456754, -0.203575, 3.430235], [4.503612, 2.272864, 3.43013], [4.414731, 4.745114, 3.467476], [1.984111, -0.292761, 3.466852], [5.728966, 0.981124, 12.662183], [5.294218, 4.432243, 12.485034], [2.290372, 0.565387, 12.494355], [4.167911, -1.052453, 12.495512], [8.641913, 5.039866, 12.512491], [4.951957, 6.206454, 10.808524], [6.968952, 4.729996, 10.714209], [4.000122, 0.764695, 10.815818], [5.956801, -0.720599, 10.804296], [5.481576, 2.719339, 10.81173], [4.215809, -0.976045, 9.045645], [8.728409, 4.981227, 9.052176], [5.718418, 1.001844, 9.039699], [5.199462, 4.476905, 9.05409], [2.245177, 0.48139, 9.053622], [5.975099, -0.746375, 7.325388], [7.98834, -2.251979, 7.267451], [4.948041, 6.189014, 7.267909], [6.961643, 4.731328, 7.359659], [3.96918, 0.748894, 7.323928], [5.267163, 4.313486, 5.544492], [2.409287, 0.552893, 5.546267], [4.090858, -1.144003, 5.525075], [8.655443, 5.147911, 5.546983], [5.719949, 1.006054, 5.387045]]}}], "run_times": ["r²SCAN equation of state in the DFT code (1 atoms): 20 s on 16 vCPUs (Intel Xeon).", "vibrations with the learned potential PET-OMat (108 atoms): 93 s on 16 vCPUs (AMD EPYC).", "search for sites, and vibrations, with the learned potential PET-OMat, 4 runs (88 to 108 atoms): 87 to 189 s each on 16 vCPUs (AMD EPYC, Intel Xeon).", "r²SCAN relaxation, 2 runs (108 atoms): 507 to 640 s each on 16 vCPUs (AMD EPYC).", "search for the boundary's structure with the learned potential PET-OMat, 3 runs (88 to 100 atoms): 51 to 63 s each on 16 vCPUs (AMD EPYC).", "r²SCAN relaxation, 8 runs (88 to 100 atoms): 666 to 2,521 s each on 60 vCPUs (AMD EPYC, Intel Xeon)."]}